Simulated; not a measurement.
{"material": "Hg in Mo at 650 K", "family": "solutes at the grain boundaries of liners, plugs and other chip metals", "design": {"metal": "Mo", "solute": "Hg", "kelvin": 650}, "subject": "A solute's segregation to high-angle grain boundaries of a metal", "method": "The DFT code: r²SCAN with PAW at 420 eV and Gaussian smearing of 0.2 eV, extrapolated to none, with spin where the host is Co, and a starting spin on solutes that may keep one. One solute lies in a crystal of 96 to 128 atoms, or at one of three high-angle boundaries in a periodic bicrystal of 80 to 112. The learned potential PET-OMat (or PET-MAD, for Ti, and for O and F in Co, Mo and W) picks up to four sites at each, and DFT relaxes them. The boundaries' widths, the harmonic vibrations and the thermal expansion come from such a potential. White and Coghlan's isotherm combines the sites. Each energy is corrected, from DFT's stress, for the strain that the cell would release if the grain could swell or the boundary widen. The boundary's stiffness is the potential's.", "check_against_measurements": {"summary": "No usable free energy of one solute was found measured in any of these metals, so the checks are on others. On fourteen pairs in Cu, Ni, Al, Pt and Nb, the change between two solutes was 0.28 eV off, against 0.46 for predicting no change, and on ten in Fe it was 0.55 against 0.35, mostly since P and S were 1.1 and 0.7 eV too strong, with nearly every large change in the right direction. The measured values were about 0.6 of ours, so the error grows with the strength. Four pairs in hcp metals were checked, which is too few for a verdict. Ca and Y in Mg (−0.37 and −0.25 eV) were near the −0.32 and −0.27 that we derived from single boundaries' profiles (Mouhib 2024, whose own value from the peak is about −0.16, and Robson 2016). Co and Cr in Zr were too strong by 1.2 and 0.5 eV, against tracer diffusion's −0.07 and 0 (Corvalán Moya 2007), and the cause is unchecked. In an as-grown Ru film, which needn't be at equilibrium, one impurity that segregates in our calculation wasn't enriched at the boundaries (Wang and co-workers). Nothing checks the deepest site or the added volume, and the clean boundaries' energies, which the reports print, failed a check against hot metals, by threefold in W and Mo.", "properties": {"free energy of segregation to the boundaries": {"bar": "unchecked", "least_change_taken_as_resolved": "0.7 eV"}}, "failed": {"a clean boundary's energy": "an error in a change of 0.60 in the logarithm, against a bar of 0.30 and 0.50 for predicting no change"}}, "limits": "Three ordered boundaries stand for a polycrystal's. The sites fill independently, so solutes neither attract nor repel one another, beyond their own images 5 to 10 Å away. Whether the solute would dissolve or precipitate isn't tested. A site is set aside if the boundary rebuilds around it and stays so without the solute. In the small cell one grain can slide about 1 Å towards a solute. Such sites are kept, and their number is rough. A solute with no preference comes out near −0.05 eV, since the sites that are counted can make several monolayers. The boundaries in Ti, hcp Co and Au include twins or other boundaries of low energy, since some that are more general rebuild in the potential. r²SCAN in the DFT code gives hcp Co a fault of −75 mJ/m², against a measured 27 (Korner 1983), and magnetises Pd, which is held nonmagnetic here. The causes are unchecked. A solute with spin starts from one state in each cell, and no lower one is sought. In test cells of non-magnetic metals, of which only Cu's had a grain boundary, other starts lowered none by more than 0.13 eV, except Co in Au (0.7 eV). At the twist boundaries of Ti and hcp Co, the k-mesh lacks some of the cell's symmetry along its long axis, which the DFT code may warn of. The effect wasn't measured.", "values": [{"property": "volume that one dissolved atom adds", "value": 3.71, "unit": "Å³"}, {"property": "free energy of segregation to the boundaries", "value": -1.283, "unit": "eV"}, {"property": "segregation energy at the deepest site that was calculated", "value": -1.574, "unit": "eV"}], "free_energy_of_segregation_eV_by_kelvin": {"400": -1.348, "500": -1.321, "600": -1.295, "700": -1.27, "800": -1.246, "900": -1.225}, "report": "Mo is bcc here, with a = 3.151 Å and a bulk modulus of 271 GPa.\nIn the grain, Hg (in place of one Mo, 14 neighbours at 2.81–3.12 Å and the next at 4.47) changes the volume by +3.71 Å³, or +24% of one Mo atom's. The learned potential PET-OMat relaxed that cell, and r²SCAN relaxed it further.\nThe energy to move one Hg from the grain to each site, without vibrations, so that a negative one attracts it. The learned potential PET-OMat picked and first relaxed these sites, and r²SCAN in the DFT code relaxed them further wherever its forces asked for that. A site's number names a place in that clean boundary, and is the same for every solute in this metal. Its count can take in other sites that are nearly alike.\n  Σ3(111) tilt, clean 2.05 J/m² at 0 K:\n    -1.57 eV, counted as 5.8 sites/nm² (in place of one Mo, 0.0 Å from site 3, 14 neighbours at 2.87–3.30 Å and the next at 4.45)\n    -0.83 eV, counted as 11.6 sites/nm² (in place of one Mo, 0.4 Å from site 2, 10 neighbours at 2.71–3.20 Å and the next at 3.41)\n    -0.65 eV, counted as 11.6 sites/nm² (in place of one Mo, 0.1 Å from site 1, with like sites only 2.45 Å apart, 11 neighbours at 2.57–3.00 Å and the next at 4.05)\n  Σ5(310) tilt, clean 1.83 J/m² at 0 K:\n    -0.94 eV, counted as 6.4 sites/nm² (in place of one Mo, 0.2 Å from site 1, 14 neighbours at 2.70–3.38 Å and the next at 4.06)\n    -0.75 eV, counted as 12.7 sites/nm² (in place of one Mo, 0.1 Å from site 2, with like sites only 2.54 Å apart, 13 neighbours at 2.63–3.35 Å and the next at 3.95)\n    -0.55 eV, counted as 12.7 sites/nm² (in place of one Mo, 0.1 Å from site 3, 13 neighbours at 2.74–3.21 Å and the next at 3.98)\n  Σ5(210) tilt, clean 2.24 J/m² at 0 K:\n    -1.54 eV, counted as 4.5 sites/nm² (in place of one Mo, 0.2 Å from site 3, 12 neighbours at 2.63–3.33 Å and the next at 3.81), with an unstable mode in the potential\n    -1.48 eV, counted as 4.5 sites/nm² (in place of one Mo, 0.1 Å from site 4, 12 neighbours at 2.63–3.27 Å and the next at 3.85)\n    -1.36 eV, counted as 4.5 sites/nm² (in place of one Mo, 0.2 Å from site 2, 16 neighbours at 2.88–3.66 Å and the next at 4.49)\nTo the three boundaries together, at 650 K and a quarter of a monolayer, the free energy of segregation is -1.28 eV. It would be -1.42 without the vibrations and thermal expansion, which are the learned potential's, on the structures that it relaxed.", "cells": [{"cell": "clean grain", "k_mesh": [6, 6, 6], "energy_eV": -635852.1504372944, "stress_GPa": [[0.0661, 0.0, -0.0], [0.0, 0.0661, 0.0], [-0.0, 0.0, 0.0661]], "total_site_moment_bohr_magnetons": 0.0, "start_made_by": "the ideal lattice", "start_angstrom": {"symbols": ["Mo", "Mo", "Mo", "Mo", "Mo", "Mo", "Mo", "Mo", "Mo", "Mo", "Mo", "Mo", "Mo", "Mo", "Mo", "Mo", "Mo", "Mo", "Mo", "Mo", "Mo", "Mo", "Mo", "Mo", "Mo", "Mo", "Mo", "Mo", "Mo", "Mo", "Mo", "Mo", "Mo", "Mo", "Mo", "Mo", "Mo", "Mo", "Mo", "Mo", "Mo", "Mo", "Mo", "Mo", "Mo", "Mo", "Mo", "Mo", "Mo", "Mo", "Mo", "Mo", "Mo", "Mo", "Mo", "Mo", "Mo", "Mo", "Mo", "Mo", "Mo", "Mo", "Mo", "Mo", "Mo", "Mo", "Mo", "Mo", "Mo", "Mo", "Mo", "Mo", "Mo", "Mo", "Mo", "Mo", "Mo", "Mo", "Mo", "Mo", "Mo", "Mo", "Mo", "Mo", "Mo", "Mo", "Mo", "Mo", "Mo", "Mo", "Mo", "Mo", "Mo", "Mo", "Mo", "Mo", "Mo", "Mo", "Mo", "Mo", "Mo", "Mo", "Mo", "Mo", "Mo", "Mo", "Mo", "Mo", "Mo", "Mo", "Mo", "Mo", "Mo", "Mo", "Mo", "Mo", "Mo", "Mo", "Mo", "Mo", "Mo", "Mo", "Mo", "Mo", "Mo", "Mo", "Mo", "Mo"], "cell": [[12.6044, 0.0, 0.0], [0.0, 12.6044, 0.0], [0.0, 0.0, 12.6044]], "positions": [[0.0, 0.0, 0.0], [1.57555, 1.57555, 1.57555], [0.0, 0.0, 3.1511], [1.57555, 1.57555, 4.72665], [0.0, 0.0, 6.3022], [1.57555, 1.57555, 7.87775], [0.0, 0.0, 9.4533], [1.57555, 1.57555, 11.02885], [0.0, 3.1511, 0.0], [1.57555, 4.72665, 1.57555], [0.0, 3.1511, 3.1511], [1.57555, 4.72665, 4.72665], [0.0, 3.1511, 6.3022], [1.57555, 4.72665, 7.87775], [0.0, 3.1511, 9.4533], [1.57555, 4.72665, 11.02885], [0.0, 6.3022, 0.0], [1.57555, 7.87775, 1.57555], [0.0, 6.3022, 3.1511], [1.57555, 7.87775, 4.72665], [0.0, 6.3022, 6.3022], [1.57555, 7.87775, 7.87775], [0.0, 6.3022, 9.4533], [1.57555, 7.87775, 11.02885], [0.0, 9.4533, 0.0], [1.57555, 11.02885, 1.57555], [0.0, 9.4533, 3.1511], [1.57555, 11.02885, 4.72665], [0.0, 9.4533, 6.3022], [1.57555, 11.02885, 7.87775], [0.0, 9.4533, 9.4533], [1.57555, 11.02885, 11.02885], [3.1511, 0.0, 0.0], [4.72665, 1.57555, 1.57555], [3.1511, 0.0, 3.1511], [4.72665, 1.57555, 4.72665], [3.1511, 0.0, 6.3022], [4.72665, 1.57555, 7.87775], [3.1511, 0.0, 9.4533], [4.72665, 1.57555, 11.02885], [3.1511, 3.1511, 0.0], [4.72665, 4.72665, 1.57555], [3.1511, 3.1511, 3.1511], [4.72665, 4.72665, 4.72665], [3.1511, 3.1511, 6.3022], [4.72665, 4.72665, 7.87775], [3.1511, 3.1511, 9.4533], [4.72665, 4.72665, 11.02885], [3.1511, 6.3022, 0.0], [4.72665, 7.87775, 1.57555], [3.1511, 6.3022, 3.1511], [4.72665, 7.87775, 4.72665], [3.1511, 6.3022, 6.3022], [4.72665, 7.87775, 7.87775], [3.1511, 6.3022, 9.4533], [4.72665, 7.87775, 11.02885], [3.1511, 9.4533, 0.0], [4.72665, 11.02885, 1.57555], [3.1511, 9.4533, 3.1511], [4.72665, 11.02885, 4.72665], [3.1511, 9.4533, 6.3022], [4.72665, 11.02885, 7.87775], [3.1511, 9.4533, 9.4533], [4.72665, 11.02885, 11.02885], [6.3022, 0.0, 0.0], [7.87775, 1.57555, 1.57555], [6.3022, 0.0, 3.1511], [7.87775, 1.57555, 4.72665], [6.3022, 0.0, 6.3022], [7.87775, 1.57555, 7.87775], [6.3022, 0.0, 9.4533], [7.87775, 1.57555, 11.02885], [6.3022, 3.1511, 0.0], [7.87775, 4.72665, 1.57555], [6.3022, 3.1511, 3.1511], [7.87775, 4.72665, 4.72665], [6.3022, 3.1511, 6.3022], [7.87775, 4.72665, 7.87775], [6.3022, 3.1511, 9.4533], [7.87775, 4.72665, 11.02885], [6.3022, 6.3022, 0.0], [7.87775, 7.87775, 1.57555], [6.3022, 6.3022, 3.1511], [7.87775, 7.87775, 4.72665], [6.3022, 6.3022, 6.3022], [7.87775, 7.87775, 7.87775], [6.3022, 6.3022, 9.4533], [7.87775, 7.87775, 11.02885], [6.3022, 9.4533, 0.0], [7.87775, 11.02885, 1.57555], [6.3022, 9.4533, 3.1511], [7.87775, 11.02885, 4.72665], [6.3022, 9.4533, 6.3022], [7.87775, 11.02885, 7.87775], [6.3022, 9.4533, 9.4533], [7.87775, 11.02885, 11.02885], [9.4533, 0.0, 0.0], [11.02885, 1.57555, 1.57555], [9.4533, 0.0, 3.1511], [11.02885, 1.57555, 4.72665], [9.4533, 0.0, 6.3022], [11.02885, 1.57555, 7.87775], [9.4533, 0.0, 9.4533], [11.02885, 1.57555, 11.02885], [9.4533, 3.1511, 0.0], [11.02885, 4.72665, 1.57555], [9.4533, 3.1511, 3.1511], [11.02885, 4.72665, 4.72665], [9.4533, 3.1511, 6.3022], [11.02885, 4.72665, 7.87775], [9.4533, 3.1511, 9.4533], [11.02885, 4.72665, 11.02885], [9.4533, 6.3022, 0.0], [11.02885, 7.87775, 1.57555], [9.4533, 6.3022, 3.1511], [11.02885, 7.87775, 4.72665], [9.4533, 6.3022, 6.3022], [11.02885, 7.87775, 7.87775], [9.4533, 6.3022, 9.4533], [11.02885, 7.87775, 11.02885], [9.4533, 9.4533, 0.0], [11.02885, 11.02885, 1.57555], [9.4533, 9.4533, 3.1511], [11.02885, 11.02885, 4.72665], [9.4533, 9.4533, 6.3022], [11.02885, 11.02885, 7.87775], [9.4533, 9.4533, 9.4533], [11.02885, 11.02885, 11.02885]]}, "relaxed_by_dft_angstrom": {"symbols": ["Mo", "Mo", "Mo", "Mo", "Mo", "Mo", "Mo", "Mo", "Mo", "Mo", "Mo", "Mo", "Mo", "Mo", "Mo", "Mo", "Mo", "Mo", "Mo", "Mo", "Mo", "Mo", "Mo", "Mo", "Mo", "Mo", "Mo", "Mo", "Mo", "Mo", "Mo", "Mo", "Mo", "Mo", "Mo", "Mo", "Mo", "Mo", "Mo", "Mo", "Mo", "Mo", "Mo", "Mo", "Mo", "Mo", "Mo", "Mo", "Mo", "Mo", "Mo", "Mo", "Mo", "Mo", "Mo", "Mo", "Mo", "Mo", "Mo", "Mo", "Mo", "Mo", "Mo", "Mo", "Mo", "Mo", "Mo", "Mo", "Mo", "Mo", "Mo", "Mo", "Mo", "Mo", "Mo", "Mo", "Mo", "Mo", "Mo", "Mo", "Mo", "Mo", "Mo", "Mo", "Mo", "Mo", "Mo", "Mo", "Mo", "Mo", "Mo", "Mo", "Mo", "Mo", "Mo", "Mo", "Mo", "Mo", "Mo", "Mo", "Mo", "Mo", "Mo", "Mo", "Mo", "Mo", "Mo", "Mo", "Mo", "Mo", "Mo", "Mo", "Mo", "Mo", "Mo", "Mo", "Mo", "Mo", "Mo", "Mo", "Mo", "Mo", "Mo", "Mo", "Mo", "Mo", "Mo", "Mo"], "cell": [[12.6044, 0.0, 0.0], [0.0, 12.6044, 0.0], [0.0, 0.0, 12.6044]], "positions": [[0.0, 0.0, 0.0], [1.57555, 1.57555, 1.57555], [0.0, 0.0, 3.1511], [1.57555, 1.57555, 4.72665], [0.0, 0.0, 6.3022], [1.57555, 1.57555, 7.87775], [0.0, 0.0, 9.4533], [1.57555, 1.57555, 11.02885], [0.0, 3.1511, 0.0], [1.57555, 4.72665, 1.57555], [0.0, 3.1511, 3.1511], [1.57555, 4.72665, 4.72665], [0.0, 3.1511, 6.3022], [1.57555, 4.72665, 7.87775], [0.0, 3.1511, 9.4533], [1.57555, 4.72665, 11.02885], [0.0, 6.3022, 0.0], [1.57555, 7.87775, 1.57555], [0.0, 6.3022, 3.1511], [1.57555, 7.87775, 4.72665], [0.0, 6.3022, 6.3022], [1.57555, 7.87775, 7.87775], [0.0, 6.3022, 9.4533], [1.57555, 7.87775, 11.02885], [0.0, 9.4533, 0.0], [1.57555, 11.02885, 1.57555], [0.0, 9.4533, 3.1511], [1.57555, 11.02885, 4.72665], [0.0, 9.4533, 6.3022], [1.57555, 11.02885, 7.87775], [0.0, 9.4533, 9.4533], [1.57555, 11.02885, 11.02885], [3.1511, 0.0, 0.0], [4.72665, 1.57555, 1.57555], [3.1511, 0.0, 3.1511], [4.72665, 1.57555, 4.72665], [3.1511, 0.0, 6.3022], [4.72665, 1.57555, 7.87775], [3.1511, 0.0, 9.4533], [4.72665, 1.57555, 11.02885], [3.1511, 3.1511, 0.0], [4.72665, 4.72665, 1.57555], [3.1511, 3.1511, 3.1511], [4.72665, 4.72665, 4.72665], [3.1511, 3.1511, 6.3022], [4.72665, 4.72665, 7.87775], [3.1511, 3.1511, 9.4533], [4.72665, 4.72665, 11.02885], [3.1511, 6.3022, 0.0], [4.72665, 7.87775, 1.57555], [3.1511, 6.3022, 3.1511], [4.72665, 7.87775, 4.72665], [3.1511, 6.3022, 6.3022], [4.72665, 7.87775, 7.87775], [3.1511, 6.3022, 9.4533], [4.72665, 7.87775, 11.02885], [3.1511, 9.4533, 0.0], [4.72665, 11.02885, 1.57555], [3.1511, 9.4533, 3.1511], [4.72665, 11.02885, 4.72665], [3.1511, 9.4533, 6.3022], [4.72665, 11.02885, 7.87775], [3.1511, 9.4533, 9.4533], [4.72665, 11.02885, 11.02885], [6.3022, 0.0, 0.0], [7.87775, 1.57555, 1.57555], [6.3022, 0.0, 3.1511], [7.87775, 1.57555, 4.72665], [6.3022, 0.0, 6.3022], [7.87775, 1.57555, 7.87775], [6.3022, 0.0, 9.4533], [7.87775, 1.57555, 11.02885], [6.3022, 3.1511, 0.0], [7.87775, 4.72665, 1.57555], [6.3022, 3.1511, 3.1511], [7.87775, 4.72665, 4.72665], [6.3022, 3.1511, 6.3022], [7.87775, 4.72665, 7.87775], [6.3022, 3.1511, 9.4533], [7.87775, 4.72665, 11.02885], [6.3022, 6.3022, 0.0], [7.87775, 7.87775, 1.57555], [6.3022, 6.3022, 3.1511], [7.87775, 7.87775, 4.72665], [6.3022, 6.3022, 6.3022], [7.87775, 7.87775, 7.87775], [6.3022, 6.3022, 9.4533], [7.87775, 7.87775, 11.02885], [6.3022, 9.4533, 0.0], [7.87775, 11.02885, 1.57555], [6.3022, 9.4533, 3.1511], [7.87775, 11.02885, 4.72665], [6.3022, 9.4533, 6.3022], [7.87775, 11.02885, 7.87775], [6.3022, 9.4533, 9.4533], [7.87775, 11.02885, 11.02885], [9.4533, 0.0, 0.0], [11.02885, 1.57555, 1.57555], [9.4533, 0.0, 3.1511], [11.02885, 1.57555, 4.72665], [9.4533, 0.0, 6.3022], [11.02885, 1.57555, 7.87775], [9.4533, 0.0, 9.4533], [11.02885, 1.57555, 11.02885], [9.4533, 3.1511, 0.0], [11.02885, 4.72665, 1.57555], [9.4533, 3.1511, 3.1511], [11.02885, 4.72665, 4.72665], [9.4533, 3.1511, 6.3022], [11.02885, 4.72665, 7.87775], [9.4533, 3.1511, 9.4533], [11.02885, 4.72665, 11.02885], [9.4533, 6.3022, 0.0], [11.02885, 7.87775, 1.57555], [9.4533, 6.3022, 3.1511], [11.02885, 7.87775, 4.72665], [9.4533, 6.3022, 6.3022], [11.02885, 7.87775, 7.87775], [9.4533, 6.3022, 9.4533], [11.02885, 7.87775, 11.02885], [9.4533, 9.4533, 0.0], [11.02885, 11.02885, 1.57555], [9.4533, 9.4533, 3.1511], [11.02885, 11.02885, 4.72665], [9.4533, 9.4533, 6.3022], [11.02885, 11.02885, 7.87775], [9.4533, 9.4533, 9.4533], [11.02885, 11.02885, 11.02885]]}}, {"cell": "grain with one Hg", "site": "in place of one Mo, 14 neighbours at 2.81–3.12 Å and the next at 4.47", "energy_from_the_grain_eV": 0.0, "k_mesh": [6, 6, 6], "energy_eV": -644710.3484185784, "stress_GPa": [[-0.4356, -0.0, -0.0], [-0.0, -0.4356, -0.0], [-0.0, -0.0, -0.4356]], "total_site_moment_bohr_magnetons": 0.0, "start_made_by": "relaxation in the learned potential PET-OMat", "start_angstrom": {"symbols": ["Hg", "Mo", "Mo", "Mo", "Mo", "Mo", "Mo", "Mo", "Mo", "Mo", "Mo", "Mo", "Mo", "Mo", "Mo", "Mo", "Mo", "Mo", "Mo", "Mo", "Mo", "Mo", "Mo", "Mo", "Mo", "Mo", "Mo", "Mo", "Mo", "Mo", "Mo", "Mo", "Mo", "Mo", "Mo", "Mo", "Mo", "Mo", "Mo", "Mo", "Mo", "Mo", "Mo", "Mo", "Mo", "Mo", "Mo", "Mo", "Mo", "Mo", "Mo", "Mo", "Mo", "Mo", "Mo", "Mo", "Mo", "Mo", "Mo", "Mo", "Mo", "Mo", "Mo", "Mo", "Mo", "Mo", "Mo", "Mo", "Mo", "Mo", "Mo", "Mo", "Mo", "Mo", "Mo", "Mo", "Mo", "Mo", "Mo", "Mo", "Mo", "Mo", "Mo", "Mo", "Mo", "Mo", "Mo", "Mo", "Mo", "Mo", "Mo", "Mo", "Mo", "Mo", "Mo", "Mo", "Mo", "Mo", "Mo", "Mo", "Mo", "Mo", "Mo", "Mo", "Mo", "Mo", "Mo", "Mo", "Mo", "Mo", "Mo", "Mo", "Mo", "Mo", "Mo", "Mo", "Mo", "Mo", "Mo", "Mo", "Mo", "Mo", "Mo", "Mo", "Mo", "Mo", "Mo", "Mo"], "cell": [[12.6044, 0.0, 0.0], [0.0, 12.6044, 0.0], [0.0, 0.0, 12.6044]], "positions": [[0.000457, 0.001355, 0.004553], [1.622503, 1.623401, 1.626599], [0.000457, 0.001355, 3.143918], [1.57602, 1.576918, 4.738656], [0.000457, 0.001355, 6.306753], [1.57602, 1.576918, 7.87485], [0.000457, 0.001355, 9.469587], [1.622503, 1.623401, 10.986907], [0.000457, 3.140721, 0.004553], [1.57602, 4.735458, 1.580115], [0.000457, 3.158548, 3.161745], [1.575636, 4.728404, 4.731601], [0.000457, 3.150499, 6.306753], [1.575636, 4.728404, 7.881905], [0.000457, 3.158548, 9.45176], [1.57602, 4.735458, 11.03339], [0.000457, 6.303555, 0.004553], [1.57602, 7.871652, 1.580115], [0.000457, 6.303555, 3.153696], [1.575636, 7.878707, 4.731601], [0.000457, 6.303555, 6.306753], [1.575636, 7.878707, 7.881905], [0.000457, 6.303555, 9.459809], [1.57602, 7.871652, 11.03339], [0.000457, 9.46639, 0.004553], [1.622503, 10.98371, 1.626599], [0.000457, 9.448563, 3.161745], [1.57602, 11.030193, 4.738656], [0.000457, 9.456612, 6.306753], [1.57602, 11.030193, 7.87485], [0.000457, 9.448563, 9.45176], [1.622503, 10.98371, 10.986907], [3.139823, 0.001355, 0.004553], [4.73456, 1.576918, 1.580115], [3.15765, 0.001355, 3.161745], [4.727505, 1.576534, 4.731601], [3.149601, 0.001355, 6.306753], [4.727505, 1.576534, 7.881905], [3.15765, 0.001355, 9.45176], [4.73456, 1.576918, 11.03339], [3.15765, 3.158548, 0.004553], [4.727505, 4.728404, 1.579732], [3.159421, 3.160319, 3.163516], [4.728747, 4.729645, 4.732842], [3.15126, 3.152158, 6.306753], [4.728747, 4.729645, 7.880663], [3.159421, 3.160319, 9.449989], [4.727505, 4.728404, 11.033774], [3.149601, 6.303555, 0.004553], [4.727505, 7.878707, 1.579732], [3.15126, 6.303555, 3.155355], [4.728747, 7.877466, 4.732842], [3.153766, 6.303555, 6.306753], [4.728747, 7.877466, 7.880663], [3.15126, 6.303555, 9.45815], [4.727505, 7.878707, 11.033774], [3.15765, 9.448563, 0.004553], [4.73456, 11.030193, 1.580115], [3.159421, 9.446792, 3.163516], [4.727505, 11.030577, 4.731601], [3.15126, 9.454953, 6.306753], [4.727505, 11.030577, 7.881905], [3.159421, 9.446792, 9.449989], [4.73456, 11.030193, 11.03339], [6.302657, 0.001355, 0.004553], [7.870754, 1.576918, 1.580115], [6.302657, 0.001355, 3.153696], [7.877809, 1.576534, 4.731601], [6.302657, 0.001355, 6.306753], [7.877809, 1.576534, 7.881905], [6.302657, 0.001355, 9.459809], [7.870754, 1.576918, 11.03339], [6.302657, 3.150499, 0.004553], [7.877809, 4.728404, 1.579732], [6.302657, 3.152158, 3.155355], [7.876568, 4.729645, 4.732842], [6.302657, 3.154664, 6.306753], [7.876568, 4.729645, 7.880663], [6.302657, 3.152158, 9.45815], [7.877809, 4.728404, 11.033774], [6.302657, 6.303555, 0.004553], [7.877809, 7.878707, 1.579732], [6.302657, 6.303555, 3.157862], [7.876568, 7.877466, 4.732842], [6.302657, 6.303555, 6.306753], [7.876568, 7.877466, 7.880663], [6.302657, 6.303555, 9.455644], [7.877809, 7.878707, 11.033774], [6.302657, 9.456612, 0.004553], [7.870754, 11.030193, 1.580115], [6.302657, 9.454953, 3.155355], [7.877809, 11.030577, 4.731601], [6.302657, 9.452447, 6.306753], [7.877809, 11.030577, 7.881905], [6.302657, 9.454953, 9.45815], [7.870754, 11.030193, 11.03339], [9.465492, 0.001355, 0.004553], [10.982811, 1.623401, 1.626599], [9.447665, 0.001355, 3.161745], [11.029295, 1.576918, 4.738656], [9.455714, 0.001355, 6.306753], [11.029295, 1.576918, 7.87485], [9.447665, 0.001355, 9.45176], [10.982811, 1.623401, 10.986907], [9.447665, 3.158548, 0.004553], [11.029295, 4.735458, 1.580115], [9.445894, 3.160319, 3.163516], [11.029678, 4.728404, 4.731601], [9.454055, 3.152158, 6.306753], [11.029678, 4.728404, 7.881905], [9.445894, 3.160319, 9.449989], [11.029295, 4.735458, 11.03339], [9.455714, 6.303555, 0.004553], [11.029295, 7.871652, 1.580115], [9.454055, 6.303555, 3.155355], [11.029678, 7.878707, 4.731601], [9.451548, 6.303555, 6.306753], [11.029678, 7.878707, 7.881905], [9.454055, 6.303555, 9.45815], [11.029295, 7.871652, 11.03339], [9.447665, 9.448563, 0.004553], [10.982811, 10.98371, 1.626599], [9.445894, 9.446792, 3.163516], [11.029295, 11.030193, 4.738656], [9.454055, 9.454953, 6.306753], [11.029295, 11.030193, 7.87485], [9.445894, 9.446792, 9.449989], [10.982811, 10.98371, 10.986907]]}, "relaxed_by_dft_angstrom": {"symbols": ["Hg", "Mo", "Mo", "Mo", "Mo", "Mo", "Mo", "Mo", "Mo", "Mo", "Mo", "Mo", "Mo", "Mo", "Mo", "Mo", "Mo", "Mo", "Mo", "Mo", "Mo", "Mo", "Mo", "Mo", "Mo", "Mo", "Mo", "Mo", "Mo", "Mo", "Mo", "Mo", "Mo", "Mo", "Mo", "Mo", "Mo", "Mo", "Mo", "Mo", "Mo", "Mo", "Mo", "Mo", "Mo", "Mo", "Mo", "Mo", "Mo", "Mo", "Mo", "Mo", "Mo", "Mo", "Mo", "Mo", "Mo", "Mo", "Mo", "Mo", "Mo", "Mo", "Mo", "Mo", "Mo", "Mo", "Mo", "Mo", "Mo", "Mo", "Mo", "Mo", "Mo", "Mo", "Mo", "Mo", "Mo", "Mo", "Mo", "Mo", "Mo", "Mo", "Mo", "Mo", "Mo", "Mo", "Mo", "Mo", "Mo", "Mo", "Mo", "Mo", "Mo", "Mo", "Mo", "Mo", "Mo", "Mo", "Mo", "Mo", "Mo", "Mo", "Mo", "Mo", "Mo", "Mo", "Mo", "Mo", "Mo", "Mo", "Mo", "Mo", "Mo", "Mo", "Mo", "Mo", "Mo", "Mo", "Mo", "Mo", "Mo", "Mo", "Mo", "Mo", "Mo", "Mo", "Mo", "Mo"], "cell": [[12.6044, 0.0, 0.0], [0.0, 12.6044, 0.0], [0.0, 0.0, 12.6044]], "positions": [[0.000457, 0.001355, 0.004553], [1.62319, 1.624088, 1.627286], [0.000457, 0.001355, 3.128868], [1.575168, 1.576066, 4.739129], [0.000457, 0.001355, 6.306753], [1.575168, 1.576066, 7.874377], [0.000457, 0.001355, 9.484638], [1.62319, 1.624088, 10.98622], [0.000457, 3.12567, 0.004553], [1.575168, 4.735931, 1.579264], [0.000457, 3.162872, 3.16607], [1.57579, 4.727115, 4.730313], [0.000457, 3.151966, 6.306753], [1.57579, 4.727115, 7.883193], [0.000457, 3.162872, 9.447436], [1.575168, 4.735931, 11.034242], [0.000457, 6.303555, 0.004553], [1.575168, 7.871179, 1.579264], [0.000457, 6.303555, 3.155164], [1.57579, 7.879996, 4.730313], [0.000457, 6.303555, 6.306753], [1.57579, 7.879996, 7.883193], [0.000457, 6.303555, 9.458342], [1.575168, 7.871179, 11.034242], [0.000457, 9.48144, 0.004553], [1.62319, 10.983022, 1.627286], [0.000457, 9.444238, 3.16607], [1.575168, 11.031044, 4.739129], [0.000457, 9.455144, 6.306753], [1.575168, 11.031044, 7.874377], [0.000457, 9.444238, 9.447436], [1.62319, 10.983022, 10.98622], [3.124772, 0.001355, 0.004553], [4.735033, 1.576066, 1.579264], [3.161974, 0.001355, 3.16607], [4.726217, 1.576688, 4.730313], [3.151068, 0.001355, 6.306753], [4.726217, 1.576688, 7.883193], [3.161974, 0.001355, 9.447436], [4.735033, 1.576066, 11.034242], [3.161974, 3.162872, 0.004553], [4.726217, 4.727115, 1.579886], [3.157625, 3.158523, 3.16172], [4.728638, 4.729536, 4.732734], [3.151369, 3.152267, 6.306753], [4.728638, 4.729536, 7.880772], [3.157625, 3.158523, 9.451785], [4.726217, 4.727115, 11.03362], [3.151068, 6.303555, 0.004553], [4.726217, 7.879996, 1.579886], [3.151369, 6.303555, 3.155465], [4.728638, 7.877574, 4.732734], [3.158268, 6.303555, 6.306753], [4.728638, 7.877574, 7.880772], [3.151369, 6.303555, 9.458041], [4.726217, 7.879996, 11.03362], [3.161974, 9.444238, 0.004553], [4.735033, 11.031044, 1.579264], [3.157625, 9.448588, 3.16172], [4.726217, 11.030423, 4.730313], [3.151369, 9.454843, 6.306753], [4.726217, 11.030423, 7.883193], [3.157625, 9.448588, 9.451785], [4.735033, 11.031044, 11.034242], [6.302657, 0.001355, 0.004553], [7.870281, 1.576066, 1.579264], [6.302657, 0.001355, 3.155164], [7.879097, 1.576688, 4.730313], [6.302657, 0.001355, 6.306753], [7.879097, 1.576688, 7.883193], [6.302657, 0.001355, 9.458342], [7.870281, 1.576066, 11.034242], [6.302657, 3.151966, 0.004553], [7.879097, 4.727115, 1.579886], [6.302657, 3.152267, 3.155465], [7.876676, 4.729536, 4.732734], [6.302657, 3.159167, 6.306753], [7.876676, 4.729536, 7.880772], [6.302657, 3.152267, 9.458041], [7.879097, 4.727115, 11.03362], [6.302657, 6.303555, 0.004553], [7.879097, 7.879996, 1.579886], [6.302657, 6.303555, 3.162364], [7.876676, 7.877574, 4.732734], [6.302657, 6.303555, 6.306753], [7.876676, 7.877574, 7.880772], [6.302657, 6.303555, 9.451142], [7.879097, 7.879996, 11.03362], [6.302657, 9.455144, 0.004553], [7.870281, 11.031044, 1.579264], [6.302657, 9.454843, 3.155465], [7.879097, 11.030423, 4.730313], [6.302657, 9.447944, 6.306753], [7.879097, 11.030423, 7.883193], [6.302657, 9.454843, 9.458041], [7.870281, 11.031044, 11.034242], [9.480542, 0.001355, 0.004553], [10.982124, 1.624088, 1.627286], [9.44334, 0.001355, 3.16607], [11.030146, 1.576066, 4.739129], [9.454246, 0.001355, 6.306753], [11.030146, 1.576066, 7.874377], [9.44334, 0.001355, 9.447436], [10.982124, 1.624088, 10.98622], [9.44334, 3.162872, 0.004553], [11.030146, 4.735931, 1.579264], [9.44769, 3.158523, 3.16172], [11.029524, 4.727115, 4.730313], [9.453945, 3.152267, 6.306753], [11.029524, 4.727115, 7.883193], [9.44769, 3.158523, 9.451785], [11.030146, 4.735931, 11.034242], [9.454246, 6.303555, 0.004553], [11.030146, 7.871179, 1.579264], [9.453945, 6.303555, 3.155465], [11.029524, 7.879996, 4.730313], [9.447046, 6.303555, 6.306753], [11.029524, 7.879996, 7.883193], [9.453945, 6.303555, 9.458041], [11.030146, 7.871179, 11.034242], [9.44334, 9.444238, 0.004553], [10.982124, 10.983022, 1.627286], [9.44769, 9.448588, 3.16172], [11.030146, 11.031044, 4.739129], [9.453945, 9.454843, 6.306753], [11.030146, 11.031044, 7.874377], [9.44769, 9.448588, 9.451785], [10.982124, 10.983022, 10.98622]]}}, {"cell": "clean Σ3(111) tilt boundary", "k_mesh": [5, 5, 2], "energy_eV": -476871.49597638065, "stress_GPa": [[2.1327, -0.0106, -0.0031], [-0.0106, 2.119, -0.0477], [-0.0031, -0.0477, 0.9486]], "total_site_moment_bohr_magnetons": 0.0, "start_made_by": "relaxation in the learned potential PET-OMat", "start_angstrom": {"symbols": ["Mo", "Mo", "Mo", "Mo", "Mo", "Mo", "Mo", "Mo", "Mo", "Mo", "Mo", "Mo", "Mo", "Mo", "Mo", "Mo", "Mo", "Mo", "Mo", "Mo", "Mo", "Mo", "Mo", "Mo", "Mo", "Mo", "Mo", "Mo", "Mo", "Mo", "Mo", "Mo", "Mo", "Mo", "Mo", "Mo", "Mo", "Mo", "Mo", "Mo", "Mo", "Mo", "Mo", "Mo", "Mo", "Mo", "Mo", "Mo", "Mo", "Mo", "Mo", "Mo", "Mo", "Mo", "Mo", "Mo", "Mo", "Mo", "Mo", "Mo", "Mo", "Mo", "Mo", "Mo", "Mo", "Mo", "Mo", "Mo", "Mo", "Mo", "Mo", "Mo", "Mo", "Mo", "Mo", "Mo", "Mo", "Mo", "Mo", "Mo", "Mo", "Mo", "Mo", "Mo", "Mo", "Mo", "Mo", "Mo", "Mo", "Mo", "Mo", "Mo", "Mo", "Mo", "Mo", "Mo"], "cell": [[8.912657, 0.0, 0.0], [4.456328, 7.718587, 0.0], [-1.931076, 0.771859, 22.430559]], "positions": [[-0.902626, 1.562331, 17.290466], [1.399694, 2.72393, 18.512611], [3.628939, 4.012371, 19.229863], [-0.82497, 1.433999, 20.139424], [1.400977, 2.724007, 21.103054], [3.631038, 4.007791, 21.969558], [1.105023, 0.664023, 0.485486], [3.335085, 1.947806, 1.35199], [5.561031, 3.237814, 2.315621], [1.107122, 0.659443, 3.225182], [3.336367, 1.947883, 3.942433], [5.638687, 3.109482, 5.164578], [1.254547, 2.976905, 16.066221], [5.712955, 8.122096, 15.34456], [3.481143, 1.694458, 14.435229], [1.254851, 2.977047, 13.47698], [5.709964, 8.125701, 12.613772], [3.482292, 1.692371, 11.679407], [1.25377, 2.979443, 10.775637], [1.254262, 0.405406, 9.841272], [3.48121, 1.694767, 8.978065], [1.254918, 2.977355, 8.019815], [1.25127, 0.409011, 7.110484], [3.481514, 1.694908, 6.388823], [1.325538, 5.421625, 17.290466], [3.627858, 6.583223, 18.512611], [5.857103, 7.871664, 19.229863], [1.403195, 5.293293, 20.139424], [3.629141, 6.5833, 21.103054], [5.859202, 7.867084, 21.969558], [3.333187, 4.523316, 0.485486], [5.563249, 5.8071, 1.35199], [7.789195, 7.097108, 2.315621], [3.335286, 4.518736, 3.225182], [5.564531, 5.807177, 3.942433], [7.866851, 6.968776, 5.164578], [3.482712, 6.836199, 16.066221], [3.484791, 4.262803, 15.34456], [5.709307, 5.553752, 14.435229], [3.483015, 6.83634, 13.47698], [3.4818, 4.266408, 12.613772], [5.710456, 5.551664, 11.679407], [3.481934, 6.838736, 10.775637], [3.482426, 4.264699, 9.841272], [5.709375, 5.55406, 8.978065], [3.483082, 6.836649, 8.019815], [3.479435, 4.268304, 7.110484], [5.709678, 5.554202, 6.388823], [3.553702, 1.562331, 17.290466], [5.856023, 2.72393, 18.512611], [8.085267, 4.012371, 19.229863], [3.631359, 1.433999, 20.139424], [5.857305, 2.724007, 21.103054], [8.087367, 4.007791, 21.969558], [5.561351, 0.664023, 0.485486], [7.791413, 1.947806, 1.35199], [10.017359, 3.237814, 2.315621], [5.56345, 0.659443, 3.225182], [7.792695, 1.947883, 3.942433], [10.095016, 3.109482, 5.164578], [5.710876, 2.976905, 16.066221], [10.169283, 8.122096, 15.34456], [7.937472, 1.694458, 14.435229], [5.711179, 2.977047, 13.47698], [10.166292, 8.125701, 12.613772], [7.93862, 1.692371, 11.679407], [5.710098, 2.979443, 10.775637], [5.71059, 0.405406, 9.841272], [7.937539, 1.694767, 8.978065], [5.711246, 2.977355, 8.019815], [5.707599, 0.409011, 7.110484], [7.937842, 1.694908, 6.388823], [5.781867, 5.421625, 17.290466], [8.084187, 6.583223, 18.512611], [10.313432, 7.871664, 19.229863], [5.859523, 5.293293, 20.139424], [8.085469, 6.5833, 21.103054], [10.315531, 7.867084, 21.969558], [7.789516, 4.523316, 0.485486], [10.019577, 5.8071, 1.35199], [12.245523, 7.097108, 2.315621], [7.791615, 4.518736, 3.225182], [10.020859, 5.807177, 3.942433], [12.32318, 6.968776, 5.164578], [7.93904, 6.836199, 16.066221], [7.941119, 4.262803, 15.34456], [10.165636, 5.553752, 14.435229], [7.939343, 6.83634, 13.47698], [7.938128, 4.266408, 12.613772], [10.166784, 5.551664, 11.679407], [7.938262, 6.838736, 10.775637], [7.938754, 4.264699, 9.841272], [10.165703, 5.55406, 8.978065], [7.93941, 6.836649, 8.019815], [7.935763, 4.268304, 7.110484], [10.166006, 5.554202, 6.388823]]}, "relaxed_by_dft_angstrom": {"symbols": ["Mo", "Mo", "Mo", "Mo", "Mo", "Mo", "Mo", "Mo", "Mo", "Mo", "Mo", "Mo", "Mo", "Mo", "Mo", "Mo", "Mo", "Mo", "Mo", "Mo", "Mo", "Mo", "Mo", "Mo", "Mo", "Mo", "Mo", "Mo", "Mo", "Mo", "Mo", "Mo", "Mo", "Mo", "Mo", "Mo", "Mo", "Mo", "Mo", "Mo", "Mo", "Mo", "Mo", "Mo", "Mo", "Mo", "Mo", "Mo", "Mo", "Mo", "Mo", "Mo", "Mo", "Mo", "Mo", "Mo", "Mo", "Mo", "Mo", "Mo", "Mo", "Mo", "Mo", "Mo", "Mo", "Mo", "Mo", "Mo", "Mo", "Mo", "Mo", "Mo", "Mo", "Mo", "Mo", "Mo", "Mo", "Mo", "Mo", "Mo", "Mo", "Mo", "Mo", "Mo", "Mo", "Mo", "Mo", "Mo", "Mo", "Mo", "Mo", "Mo", "Mo", "Mo", "Mo", "Mo"], "cell": [[8.912657, 0.0, 0.0], [4.456328, 7.718587, 0.0], [-1.931076, 0.771859, 22.430559]], "positions": [[-0.900266, 1.562659, 17.299248], [1.403379, 2.722577, 18.505559], [3.626514, 4.017454, 19.21225], [-0.82319, 1.432791, 20.157596], [1.39836, 2.728034, 21.085466], [3.630454, 4.008203, 21.99138], [1.105607, 0.66361, 0.463664], [3.337702, 1.943779, 1.369579], [5.559251, 3.239023, 2.297448], [1.109548, 0.654359, 3.242795], [3.332682, 1.949237, 3.949485], [5.636327, 3.109155, 5.155797], [1.253321, 2.978602, 16.075356], [5.714002, 8.118224, 15.353528], [3.479322, 1.69687, 14.428457], [1.25583, 2.973703, 13.498294], [5.709014, 8.126909, 12.601157], [3.481327, 1.693572, 11.690782], [1.254734, 2.978241, 10.764262], [1.255211, 0.404198, 9.853887], [3.480231, 1.69811, 8.95675], [1.256739, 2.974943, 8.026587], [1.250223, 0.412883, 7.101516], [3.48274, 1.693211, 6.379689], [1.327898, 5.421952, 17.299248], [3.631543, 6.58187, 18.505559], [5.854678, 7.876748, 19.21225], [1.404974, 5.292084, 20.157596], [3.626524, 6.587328, 21.085466], [5.858618, 7.867497, 21.99138], [3.333771, 4.522904, 0.463664], [5.565866, 5.803073, 1.369579], [7.787415, 7.098316, 2.297448], [3.337712, 4.513653, 3.242795], [5.560846, 5.80853, 3.949485], [7.864491, 6.968448, 5.155797], [3.481485, 6.837896, 16.075356], [3.485838, 4.258931, 15.353528], [5.707486, 5.556164, 14.428457], [3.483994, 6.832996, 13.498294], [3.48085, 4.267615, 12.601157], [5.709491, 5.552866, 11.690782], [3.482898, 6.837535, 10.764262], [3.483375, 4.263492, 9.853887], [5.708395, 5.557404, 8.95675], [3.484903, 6.834237, 8.026587], [3.478387, 4.272176, 7.101516], [5.710904, 5.552505, 6.379689], [3.556062, 1.562659, 17.299248], [5.859707, 2.722577, 18.505559], [8.082842, 4.017454, 19.21225], [3.633139, 1.432791, 20.157596], [5.854688, 2.728034, 21.085466], [8.086783, 4.008203, 21.99138], [5.561936, 0.66361, 0.463664], [7.79403, 1.943779, 1.369579], [10.01558, 3.239023, 2.297448], [5.565876, 0.654359, 3.242795], [7.789011, 1.949237, 3.949485], [10.092656, 3.109155, 5.155797], [5.70965, 2.978602, 16.075356], [10.17033, 8.118224, 15.353528], [7.935651, 1.69687, 14.428457], [5.712159, 2.973703, 13.498294], [10.165342, 8.126909, 12.601157], [7.937656, 1.693572, 11.690782], [5.711063, 2.978241, 10.764262], [5.71154, 0.404198, 9.853887], [7.936559, 1.69811, 8.95675], [5.713068, 2.974943, 8.026587], [5.706552, 0.412883, 7.101516], [7.939069, 1.693211, 6.379689], [5.784226, 5.421952, 17.299248], [8.087871, 6.58187, 18.505559], [10.311006, 7.876748, 19.21225], [5.861303, 5.292084, 20.157596], [8.082852, 6.587328, 21.085466], [10.314947, 7.867497, 21.99138], [7.7901, 4.522904, 0.463664], [10.022194, 5.803073, 1.369579], [12.243744, 7.098316, 2.297448], [7.79404, 4.513653, 3.242795], [10.017175, 5.80853, 3.949485], [12.32082, 6.968448, 5.155797], [7.937814, 6.837896, 16.075356], [7.942166, 4.258931, 15.353528], [10.163815, 5.556164, 14.428457], [7.940323, 6.832996, 13.498294], [7.937178, 4.267615, 12.601157], [10.16582, 5.552866, 11.690782], [7.939227, 6.837535, 10.764262], [7.939704, 4.263492, 9.853887], [10.164723, 5.557404, 8.95675], [7.941232, 6.834237, 8.026587], [7.934716, 4.272176, 7.101516], [10.167233, 5.552505, 6.379689]]}}, {"cell": "Σ3(111) tilt boundary with one Hg", "site": "in place of one Mo, 0.0 Å from site 3, 14 neighbours at 2.87–3.30 Å and the next at 4.45", "energy_from_the_grain_eV": -1.574, "k_mesh": [5, 5, 2], "energy_eV": -485731.2684924956, "stress_GPa": [[1.5565, 0.0046, 0.1469], [0.0046, 1.5416, -0.2755], [0.1469, -0.2755, 0.3267]], "total_site_moment_bohr_magnetons": 0.0, "start_made_by": "relaxation in the learned potential PET-OMat", "start_angstrom": {"symbols": ["Mo", "Mo", "Mo", "Mo", "Mo", "Mo", "Mo", "Mo", "Mo", "Mo", "Mo", "Mo", "Mo", "Mo", "Mo", "Mo", "Mo", "Mo", "Mo", "Mo", "Mo", "Mo", "Mo", "Mo", "Mo", "Mo", "Mo", "Mo", "Mo", "Mo", "Mo", "Mo", "Mo", "Mo", "Mo", "Mo", "Mo", "Mo", "Mo", "Mo", "Mo", "Mo", "Mo", "Mo", "Mo", "Mo", "Mo", "Mo", "Hg", "Mo", "Mo", "Mo", "Mo", "Mo", "Mo", "Mo", "Mo", "Mo", "Mo", "Mo", "Mo", "Mo", "Mo", "Mo", "Mo", "Mo", "Mo", "Mo", "Mo", "Mo", "Mo", "Mo", "Mo", "Mo", "Mo", "Mo", "Mo", "Mo", "Mo", "Mo", "Mo", "Mo", "Mo", "Mo", "Mo", "Mo", "Mo", "Mo", "Mo", "Mo", "Mo", "Mo", "Mo", "Mo", "Mo", "Mo"], "cell": [[8.912657, 0.0, 0.0], [4.456328, 7.718587, 0.0], [-1.931076, 0.771859, 22.430559]], "positions": [[-0.897451, 1.550214, 17.31119], [1.333974, 2.766661, 18.569325], [3.632816, 4.025797, 19.192568], [-0.816202, 1.42576, 20.192119], [1.396125, 2.747117, 21.104543], [3.638647, 4.018569, 22.002038], [1.112206, 0.671669, 0.476455], [3.343462, 1.95749, 1.382899], [5.565835, 3.250522, 2.308405], [1.115583, 0.666773, 3.254063], [3.337851, 1.963756, 3.957892], [5.638245, 3.114105, 5.1618], [1.218854, 3.006435, 16.086285], [5.707623, 8.117578, 15.367149], [3.47635, 1.69104, 14.391084], [1.247805, 2.971503, 13.496517], [5.706847, 8.125469, 12.597938], [3.478131, 1.687712, 11.684435], [1.250498, 2.973453, 10.764515], [1.252948, 0.400862, 9.853757], [3.476186, 1.69461, 8.954497], [1.252586, 2.971048, 8.02747], [1.246602, 0.409797, 7.102541], [3.479384, 1.690153, 6.384633], [1.344374, 5.434325, 17.304098], [3.634897, 6.600364, 18.508305], [5.864031, 7.888093, 19.205035], [1.428841, 5.312948, 20.185134], [3.635895, 6.596313, 21.085317], [5.869214, 7.880519, 22.004214], [3.344562, 4.538673, 0.475882], [5.572285, 5.816143, 1.378556], [7.795674, 7.11243, 2.308407], [3.344377, 4.527409, 3.253077], [5.567274, 5.82226, 3.956793], [7.865669, 6.971325, 5.161636], [3.48008, 6.830042, 16.083558], [3.479286, 4.262313, 15.356412], [5.684573, 5.561099, 14.402726], [3.476713, 6.833059, 13.50774], [3.475418, 4.259017, 12.595147], [5.700858, 5.550818, 11.687878], [3.478908, 6.833201, 10.765155], [3.47963, 4.256878, 9.853705], [5.703856, 5.553564, 8.956753], [3.481323, 6.829996, 8.029263], [3.474931, 4.269191, 7.102255], [5.706888, 5.550045, 6.383872], [3.567942, 1.571347, 17.302425], [5.929548, 2.745782, 18.530901], [8.077098, 4.049668, 19.222837], [3.64025, 1.448045, 20.206045], [5.866315, 2.745991, 21.10111], [8.091543, 4.024125, 22.004949], [5.56752, 0.67786, 0.481262], [7.800408, 1.957641, 1.380455], [10.021587, 3.252732, 2.308256], [5.57249, 0.66686, 3.260239], [7.796208, 1.963881, 3.958385], [10.093934, 3.113541, 5.160945], [5.747589, 3.025928, 16.054905], [10.160939, 8.115919, 15.382978], [7.930665, 1.67517, 14.421974], [5.714905, 2.972231, 13.492378], [10.159358, 8.124326, 12.60116], [7.93401, 1.683711, 11.690021], [5.707932, 2.973353, 10.763516], [5.706695, 0.400695, 9.853498], [7.933159, 1.693305, 8.958454], [5.709765, 2.971133, 8.028072], [5.703475, 0.409596, 7.102843], [7.935116, 1.689712, 6.384499], [5.770423, 5.436334, 17.293055], [8.110612, 6.55214, 18.505908], [10.323292, 7.88592, 19.21991], [5.852841, 5.313639, 20.173775], [8.088972, 6.59674, 21.097395], [10.318013, 7.881682, 22.007786], [7.792544, 4.538885, 0.474473], [10.028125, 5.816022, 1.379517], [12.248143, 7.112736, 2.308912], [7.799816, 4.527102, 3.251368], [10.023003, 5.821056, 3.958432], [12.322796, 6.971951, 5.162129], [7.916289, 6.751981, 16.023696], [7.950451, 4.236374, 15.35126], [10.174197, 5.562169, 14.412499], [7.936562, 6.818575, 13.488721], [7.935099, 4.259919, 12.597064], [10.166522, 5.550687, 11.688664], [7.935633, 6.83227, 10.761154], [7.936312, 4.258557, 9.853372], [10.162152, 5.553275, 8.957707], [7.937428, 6.829674, 8.028346], [7.931362, 4.268711, 7.103779], [10.163723, 5.550108, 6.38484]]}, "relaxed_by_dft_angstrom": {"symbols": ["Mo", "Mo", "Mo", "Mo", "Mo", "Mo", "Mo", "Mo", "Mo", "Mo", "Mo", "Mo", "Mo", "Mo", "Mo", "Mo", "Mo", "Mo", "Mo", "Mo", "Mo", "Mo", "Mo", "Mo", "Mo", "Mo", "Mo", "Mo", "Mo", "Mo", "Mo", "Mo", "Mo", "Mo", "Mo", "Mo", "Mo", "Mo", "Mo", "Mo", "Mo", "Mo", "Mo", "Mo", "Mo", "Mo", "Mo", "Mo", "Hg", "Mo", "Mo", "Mo", "Mo", "Mo", "Mo", "Mo", "Mo", "Mo", "Mo", "Mo", "Mo", "Mo", "Mo", "Mo", "Mo", "Mo", "Mo", "Mo", "Mo", "Mo", "Mo", "Mo", "Mo", "Mo", "Mo", "Mo", "Mo", "Mo", "Mo", "Mo", "Mo", "Mo", "Mo", "Mo", "Mo", "Mo", "Mo", "Mo", "Mo", "Mo", "Mo", "Mo", "Mo", "Mo", "Mo", "Mo"], "cell": [[8.912657, 0.0, 0.0], [4.456328, 7.718587, 0.0], [-1.931076, 0.771859, 22.430559]], "positions": [[-0.899236, 1.552344, 17.298462], [1.309116, 2.812106, 18.567979], [3.608031, 4.054341, 19.222458], [-0.843187, 1.463525, 20.182457], [1.371947, 2.781008, 21.117621], [3.614548, 4.049928, 22.001854], [1.089521, 0.70434, 0.488301], [3.321457, 1.988889, 1.385514], [5.544789, 3.280176, 2.316035], [1.096263, 0.691882, 3.26275], [3.319691, 1.991522, 3.963449], [5.6355, 3.117798, 5.161853], [1.231329, 2.967875, 16.068994], [5.733242, 8.085627, 15.351732], [3.497845, 1.65822, 14.399224], [1.262254, 2.946512, 13.484406], [5.730589, 8.094701, 12.598284], [3.497206, 1.659789, 11.674699], [1.267515, 2.947126, 10.760111], [1.271528, 0.375343, 9.847356], [3.492135, 1.670938, 8.953043], [1.267345, 2.947913, 8.021542], [1.258593, 0.388171, 7.093612], [3.494259, 1.66863, 6.382756], [1.34435, 5.436692, 17.301687], [3.613706, 6.630703, 18.516882], [5.8437, 7.92492, 19.226364], [1.400071, 5.352656, 20.180212], [3.614006, 6.630623, 21.089756], [5.848343, 7.918808, 22.002887], [3.32328, 4.574536, 0.487567], [5.552287, 5.846952, 1.376503], [7.775683, 7.144854, 2.316856], [3.325303, 4.553868, 3.261801], [5.55188, 5.846901, 3.960659], [7.863376, 6.975985, 5.161558], [3.498075, 6.802215, 16.077303], [3.503424, 4.227538, 15.34821], [5.708438, 5.525368, 14.412362], [3.498162, 6.80296, 13.505198], [3.497019, 4.226025, 12.596793], [5.719584, 5.522076, 11.679664], [3.496906, 6.806816, 10.76795], [3.497102, 4.229964, 9.846841], [5.719185, 5.530369, 8.953656], [3.496447, 6.807044, 8.026765], [3.487958, 4.250084, 7.094161], [5.72083, 5.528921, 6.380215], [3.560423, 1.571169, 17.299384], [5.89988, 2.803349, 18.542591], [8.060149, 4.072938, 19.250319], [3.615372, 1.482975, 20.192772], [5.849692, 2.781349, 21.113768], [8.070248, 4.057098, 22.00882], [5.546346, 0.711697, 0.494833], [7.782434, 1.988916, 1.383755], [10.00245, 3.28349, 2.315022], [5.553222, 0.693472, 3.262081], [7.778206, 1.992674, 3.962176], [10.091713, 3.118068, 5.162441], [5.782451, 2.974108, 16.044664], [10.177825, 8.086561, 15.358135], [7.955028, 1.646636, 14.415482], [5.740505, 2.946325, 13.480556], [10.176954, 8.094561, 12.598226], [7.954101, 1.654158, 11.680302], [5.726169, 2.947097, 10.758127], [5.722828, 0.37545, 9.84799], [7.948879, 1.669354, 8.953735], [5.725878, 2.948273, 8.022176], [5.716276, 0.388179, 7.093648], [7.949127, 1.667093, 6.380522], [5.77025, 5.435944, 17.307697], [8.073776, 6.57912, 18.522487], [10.296872, 7.922369, 19.23238], [5.833255, 5.350272, 20.177692], [8.067439, 6.622677, 21.11027], [10.293383, 7.918597, 22.004433], [7.769553, 4.573603, 0.48689], [10.008361, 5.84466, 1.383163], [12.228607, 7.143948, 2.31869], [7.781937, 4.553265, 3.260357], [10.004694, 5.849676, 3.963672], [12.32186, 6.975045, 5.163099], [7.951175, 6.721208, 16.023472], [7.964761, 4.21373, 15.334444], [10.195064, 5.523798, 14.413764], [7.957068, 6.784346, 13.477548], [7.953681, 4.23166, 12.591529], [10.187297, 5.521633, 11.680094], [7.953394, 6.805487, 10.75703], [7.953633, 4.232816, 9.846983], [10.178449, 5.530142, 8.954593], [7.952869, 6.805797, 8.023428], [7.943726, 4.248286, 7.096881], [10.178572, 5.528525, 6.382442]]}}, {"cell": "Σ3(111) tilt boundary with one Hg", "site": "in place of one Mo, 0.4 Å from site 2, 10 neighbours at 2.71–3.20 Å and the next at 3.41", "energy_from_the_grain_eV": -0.833, "k_mesh": [5, 5, 2], "energy_eV": -485730.52830992127, "stress_GPa": [[1.4029, -0.0057, 0.1994], [-0.0057, 1.3526, -0.3499], [0.1994, -0.3499, 0.4061]], "total_site_moment_bohr_magnetons": 0.0, "start_made_by": "relaxation in the learned potential PET-OMat", "start_angstrom": {"symbols": ["Mo", "Mo", "Mo", "Mo", "Mo", "Mo", "Mo", "Mo", "Mo", "Mo", "Mo", "Mo", "Mo", "Mo", "Mo", "Mo", "Mo", "Mo", "Mo", "Mo", "Mo", "Mo", "Mo", "Mo", "Mo", "Mo", "Mo", "Mo", "Mo", "Mo", "Mo", "Mo", "Mo", "Mo", "Mo", "Mo", "Mo", "Mo", "Mo", "Mo", "Mo", "Mo", "Mo", "Mo", "Mo", "Mo", "Mo", "Mo", "Mo", "Mo", "Mo", "Mo", "Mo", "Mo", "Mo", "Mo", "Mo", "Mo", "Mo", "Mo", "Mo", "Mo", "Mo", "Mo", "Mo", "Mo", "Mo", "Mo", "Mo", "Mo", "Mo", "Mo", "Mo", "Mo", "Mo", "Mo", "Mo", "Mo", "Mo", "Mo", "Mo", "Hg", "Mo", "Mo", "Mo", "Mo", "Mo", "Mo", "Mo", "Mo", "Mo", "Mo", "Mo", "Mo", "Mo", "Mo"], "cell": [[8.912657, 0.0, 0.0], [4.456328, 7.718587, 0.0], [-1.931076, 0.771859, 22.430559]], "positions": [[-0.8967, 1.564826, 17.299497], [1.421017, 2.710362, 18.503373], [3.645488, 4.004802, 19.211952], [-0.807643, 1.416216, 20.152398], [1.418304, 2.712037, 21.082695], [3.647196, 3.988074, 21.9926], [1.129708, 0.645776, 0.446576], [3.360029, 1.925169, 1.367797], [5.567607, 3.210048, 2.292077], [1.130231, 0.62788, 3.217947], [3.357618, 1.927525, 3.958642], [5.606603, 3.084139, 5.165784], [1.240522, 2.995318, 16.078406], [5.7017, 8.134797, 15.358718], [3.464823, 1.715477, 14.431888], [1.2418, 2.992509, 13.502354], [5.69382, 8.146612, 12.60565], [3.465249, 1.714885, 11.695139], [1.23888, 3.000116, 10.770008], [1.234808, 0.426028, 9.859116], [3.462627, 1.722167, 8.959711], [1.240251, 2.998755, 8.042206], [1.225379, 0.438091, 7.108757], [3.458486, 1.728237, 6.389243], [1.33014, 5.421293, 17.298971], [3.658397, 6.564872, 18.503027], [5.873072, 7.863504, 19.212087], [1.424071, 5.281832, 20.152341], [3.643664, 6.572768, 21.078188], [5.87973, 7.855418, 21.992991], [3.355779, 4.501278, 0.44694], [5.597637, 5.77801, 1.348539], [7.811064, 7.092459, 2.296086], [3.363741, 4.499909, 3.219975], [5.481875, 5.848676, 3.948449], [7.869838, 7.027095, 5.166432], [3.466675, 6.855424, 16.07934], [3.47373, 4.27625, 15.358342], [5.69314, 5.574924, 14.433214], [3.469432, 6.852298, 13.501805], [3.466003, 4.28809, 12.605674], [5.693464, 5.574181, 11.696842], [3.465868, 6.860205, 10.769857], [3.465904, 4.290759, 9.859372], [5.689775, 5.582103, 8.963035], [3.464394, 6.862194, 8.024939], [3.458639, 4.303683, 7.108294], [5.697274, 5.573589, 6.390117], [3.558045, 1.564218, 17.30007], [5.87721, 2.71957, 18.501529], [8.100999, 4.004803, 19.212564], [3.656301, 1.415809, 20.151977], [5.874732, 2.710144, 21.076542], [8.112356, 3.988196, 21.993052], [5.582223, 0.645611, 0.445524], [7.815729, 1.938186, 1.352292], [10.058279, 3.208508, 2.290955], [5.594393, 0.62852, 3.215485], [7.811311, 1.791341, 3.942411], [10.12156, 3.09155, 5.162574], [5.696446, 2.994157, 16.076006], [10.15813, 8.135409, 15.357696], [7.922039, 1.715021, 14.432552], [5.697282, 2.992733, 13.501184], [10.150131, 8.147077, 12.604769], [7.921685, 1.715046, 11.697323], [5.693364, 3.00011, 10.769069], [5.696571, 0.426209, 9.858267], [7.918398, 1.722944, 8.962763], [5.690239, 2.997877, 8.039996], [5.694431, 0.436832, 7.10506], [7.921246, 1.742968, 6.390163], [5.788443, 5.421218, 17.297474], [8.096278, 6.565132, 18.501717], [10.329363, 7.8641, 19.193093], [5.88111, 5.276592, 20.180218], [8.104722, 6.572209, 21.07705], [10.335651, 7.85047, 21.987472], [7.812436, 4.506193, 0.451816], [10.033322, 5.777859, 1.351565], [12.268379, 7.074564, 2.234254], [7.827946, 4.472811, 3.732268], [10.149387, 5.853482, 3.948501], [12.319202, 6.980265, 5.141128], [7.926582, 6.855759, 16.07684], [7.929982, 4.276155, 15.357778], [10.150153, 5.574102, 14.432259], [7.92592, 6.852832, 13.501324], [7.921728, 4.288113, 12.607342], [10.149733, 5.574069, 11.697315], [7.922397, 6.861024, 10.768305], [7.921752, 4.288082, 9.864856], [10.146685, 5.582033, 8.962855], [7.921944, 6.866348, 8.037365], [7.914534, 4.301306, 7.130278], [10.135381, 5.568966, 6.390608]]}, "relaxed_by_dft_angstrom": {"symbols": ["Mo", "Mo", "Mo", "Mo", "Mo", "Mo", "Mo", "Mo", "Mo", "Mo", "Mo", "Mo", "Mo", "Mo", "Mo", "Mo", "Mo", "Mo", "Mo", "Mo", "Mo", "Mo", "Mo", "Mo", "Mo", "Mo", "Mo", "Mo", "Mo", "Mo", "Mo", "Mo", "Mo", "Mo", "Mo", "Mo", "Mo", "Mo", "Mo", "Mo", "Mo", "Mo", "Mo", "Mo", "Mo", "Mo", "Mo", "Mo", "Mo", "Mo", "Mo", "Mo", "Mo", "Mo", "Mo", "Mo", "Mo", "Mo", "Mo", "Mo", "Mo", "Mo", "Mo", "Mo", "Mo", "Mo", "Mo", "Mo", "Mo", "Mo", "Mo", "Mo", "Mo", "Mo", "Mo", "Mo", "Mo", "Mo", "Mo", "Mo", "Mo", "Hg", "Mo", "Mo", "Mo", "Mo", "Mo", "Mo", "Mo", "Mo", "Mo", "Mo", "Mo", "Mo", "Mo", "Mo"], "cell": [[8.912657, 0.0, 0.0], [4.456328, 7.718587, 0.0], [-1.931076, 0.771859, 22.430559]], "positions": [[-0.895017, 1.565886, 17.299184], [1.424198, 2.700616, 18.498683], [3.647509, 3.992341, 19.210477], [-0.805558, 1.405321, 20.141935], [1.424707, 2.701577, 21.080871], [3.651885, 3.974293, 21.977614], [1.136538, 0.631384, 0.450192], [3.365128, 1.91298, 1.341444], [5.572425, 3.191711, 2.300384], [1.143983, 0.621846, 3.180721], [3.367805, 1.9169, 3.981008], [5.622299, 3.100477, 5.146767], [1.238955, 3.001028, 16.077386], [5.698773, 8.139108, 15.362302], [3.460409, 1.722747, 14.43185], [1.23789, 3.000576, 13.505703], [5.688, 8.154578, 12.611624], [3.459894, 1.72345, 11.698988], [1.233768, 3.010713, 10.779159], [1.224901, 0.43732, 9.861678], [3.455402, 1.733058, 8.978136], [1.23549, 3.012912, 8.043634], [1.222249, 0.448537, 7.119153], [3.453492, 1.734932, 6.417769], [1.329977, 5.422097, 17.296934], [3.668456, 6.554726, 18.501107], [5.879545, 7.859289, 19.214155], [1.429333, 5.276253, 20.140594], [3.64766, 6.562253, 21.074453], [5.887273, 7.846518, 21.975003], [3.363703, 4.490577, 0.450099], [5.610661, 5.764064, 1.345979], [7.820519, 7.083252, 2.306111], [3.368741, 4.479129, 3.178619], [5.484709, 5.831912, 3.956435], [7.867639, 6.99898, 5.159542], [3.457696, 6.863164, 16.081758], [3.472628, 4.282246, 15.362185], [5.689745, 5.58176, 14.441603], [3.466386, 6.858891, 13.500892], [3.461563, 4.296816, 12.611294], [5.690912, 5.58202, 11.699745], [3.459676, 6.870154, 10.780378], [3.458683, 4.305954, 9.861595], [5.678573, 5.595174, 8.970463], [3.457622, 6.873151, 8.004498], [3.454315, 4.3118, 7.112249], [5.70298, 5.587508, 6.398243], [3.555986, 1.566173, 17.294947], [5.88312, 2.718726, 18.501277], [8.109031, 3.993989, 19.212283], [3.664823, 1.404894, 20.139334], [5.88088, 2.698155, 21.077231], [8.120618, 3.975516, 21.979429], [5.5905, 0.631527, 0.450324], [7.821888, 1.939526, 1.359789], [10.071462, 3.190013, 2.297745], [5.593729, 0.621378, 3.179626], [7.825041, 1.769883, 3.96122], [10.107494, 3.102593, 5.143926], [5.691169, 2.992493, 16.077391], [10.155787, 8.141631, 15.353964], [7.9189, 1.723097, 14.436728], [5.69373, 3.00191, 13.504403], [10.145874, 8.155272, 12.610459], [7.916614, 1.72683, 11.701305], [5.685227, 3.010783, 10.778113], [5.691713, 0.437751, 9.860497], [7.913557, 1.726, 8.976674], [5.679229, 3.013634, 8.042687], [5.684835, 0.449189, 7.123186], [7.909052, 1.769171, 6.411618], [5.788491, 5.42058, 17.307039], [8.092905, 6.552127, 18.498371], [10.333732, 7.855755, 19.183217], [5.886205, 5.266011, 20.174789], [8.113222, 6.561735, 21.075376], [10.341348, 7.840664, 21.987987], [7.817668, 4.494785, 0.450868], [10.029869, 5.762042, 1.352849], [12.276954, 7.06185, 2.253921], [7.83279, 4.464587, 3.646046], [10.169559, 5.834318, 3.960775], [12.317511, 6.979534, 5.11599], [7.929057, 6.866079, 16.076703], [7.926062, 4.28175, 15.364098], [10.145758, 5.579782, 14.435099], [7.92108, 6.858282, 13.504221], [7.915603, 4.296098, 12.6132], [10.141608, 5.581592, 11.699874], [7.915771, 6.872821, 10.778423], [7.914574, 4.299493, 9.8563], [10.146545, 5.593808, 8.973289], [7.913207, 6.880937, 8.045171], [7.911104, 4.30532, 7.156548], [10.112236, 5.585124, 6.405988]]}}, {"cell": "Σ3(111) tilt boundary with one Hg", "site": "in place of one Mo, 0.1 Å from site 1, with like sites only 2.45 Å apart, 11 neighbours at 2.57–3.00 Å and the next at 4.05", "energy_from_the_grain_eV": -0.653, "k_mesh": [5, 5, 2], "energy_eV": -485730.3399811627, "stress_GPa": [[1.5213, 0.0175, 0.0278], [0.0175, 1.6013, -0.0674], [0.0278, -0.0674, -0.0042]], "total_site_moment_bohr_magnetons": 0.0, "start_made_by": "relaxation in the learned potential PET-OMat", "start_angstrom": {"symbols": ["Mo", "Mo", "Mo", "Mo", "Mo", "Mo", "Mo", "Mo", "Mo", "Mo", "Mo", "Mo", "Mo", "Mo", "Mo", "Mo", "Mo", "Mo", "Mo", "Mo", "Mo", "Mo", "Mo", "Mo", "Mo", "Mo", "Mo", "Mo", "Mo", "Mo", "Mo", "Mo", "Mo", "Mo", "Mo", "Mo", "Mo", "Mo", "Mo", "Mo", "Mo", "Mo", "Mo", "Mo", "Mo", "Mo", "Mo", "Mo", "Mo", "Mo", "Mo", "Mo", "Mo", "Mo", "Mo", "Mo", "Mo", "Mo", "Mo", "Mo", "Mo", "Mo", "Mo", "Mo", "Mo", "Mo", "Mo", "Mo", "Mo", "Mo", "Mo", "Mo", "Mo", "Mo", "Mo", "Mo", "Mo", "Mo", "Mo", "Mo", "Mo", "Mo", "Hg", "Mo", "Mo", "Mo", "Mo", "Mo", "Mo", "Mo", "Mo", "Mo", "Mo", "Mo", "Mo", "Mo"], "cell": [[8.912657, 0.0, 0.0], [4.456328, 7.718587, 0.0], [-1.931076, 0.771859, 22.430559]], "positions": [[-0.897914, 1.563621, 17.298172], [1.423905, 2.70525, 18.50197], [3.647309, 4.000041, 19.202967], [-0.801226, 1.412988, 20.146703], [1.414689, 2.704949, 21.080327], [3.653582, 3.98672, 21.980661], [1.129942, 0.639242, 0.476116], [3.34816, 1.913838, 1.354672], [5.585713, 3.213737, 2.259108], [1.134454, 0.630585, 3.235516], [3.364732, 1.932705, 3.948559], [5.637451, 3.109249, 5.193908], [1.238503, 2.999918, 16.081478], [5.699299, 8.139867, 15.363489], [3.463836, 1.720264, 14.438435], [1.240111, 2.995485, 13.509192], [5.69219, 8.151265, 12.615725], [3.465386, 1.71986, 11.707032], [1.237359, 3.004111, 10.781295], [1.23641, 0.432325, 9.881476], [3.463454, 1.728628, 8.973901], [1.237247, 3.001646, 8.056025], [1.226828, 0.448364, 7.155725], [3.453265, 1.712644, 6.391655], [1.331765, 5.422182, 17.297557], [3.651957, 6.564208, 18.502069], [5.87505, 7.859821, 19.202058], [1.427946, 5.271862, 20.146026], [3.648165, 6.573038, 21.080259], [5.877103, 7.848526, 21.971927], [3.361466, 4.498057, 0.449454], [5.589671, 5.795323, 1.355061], [7.822755, 7.067085, 2.304609], [3.445934, 4.447276, 3.212863], [5.58215, 5.774716, 3.951461], [7.792302, 7.003112, 5.222518], [3.46641, 6.858789, 16.081475], [3.472207, 4.279793, 15.363983], [5.691606, 5.578299, 14.438702], [3.469559, 6.856669, 13.509191], [3.464904, 4.291609, 12.615185], [5.691993, 5.576322, 11.70682], [3.466049, 6.863387, 10.780926], [3.46718, 4.289194, 9.87326], [5.689331, 5.582078, 8.971616], [3.467216, 6.864051, 8.058643], [3.446428, 4.308494, 7.116726], [5.692215, 5.59696, 6.394729], [3.558842, 1.565047, 17.298085], [5.879982, 2.705425, 18.502257], [8.103445, 4.000129, 19.200983], [3.654896, 1.415511, 20.146889], [5.881962, 2.704667, 21.08084], [8.109728, 3.979904, 21.971589], [5.584837, 0.644601, 0.449863], [7.830331, 1.914798, 1.35582], [10.039311, 3.221264, 2.298011], [5.586014, 0.715454, 3.211814], [7.802297, 1.931244, 3.946952], [10.098071, 3.050115, 5.207137], [5.694758, 2.9994, 16.081992], [10.157402, 8.139906, 15.362831], [7.919934, 1.719575, 14.439596], [5.69642, 2.996978, 13.508179], [10.1493, 8.151631, 12.61523], [7.919393, 1.719348, 11.707611], [5.692839, 3.005056, 10.781298], [5.69343, 0.433254, 9.876076], [7.915209, 1.728407, 8.975689], [5.693753, 3.004369, 8.038575], [5.688862, 0.435588, 7.140485], [7.925853, 1.715147, 6.388796], [5.785607, 5.421767, 17.298107], [8.107679, 6.564317, 18.486268], [10.331781, 7.859876, 19.20181], [5.881528, 5.271634, 20.146976], [8.104468, 6.567041, 21.046578], [10.342877, 7.848984, 21.971965], [7.809807, 4.498695, 0.449708], [10.046069, 5.779211, 1.236865], [12.258451, 7.068456, 2.302724], [7.73857, 4.455125, 3.218514], [10.048933, 5.776827, 3.910714], [12.385044, 6.991892, 5.214906], [7.923523, 6.859294, 16.071405], [7.928233, 4.279176, 15.363422], [10.148725, 5.578444, 14.435905], [7.923259, 6.856869, 13.504824], [7.920387, 4.291149, 12.615138], [10.149266, 5.577495, 11.711194], [7.920495, 6.863888, 10.780545], [7.919791, 4.289252, 9.874839], [10.146005, 5.583846, 8.997376], [7.918712, 6.864812, 8.060113], [7.927379, 4.305884, 7.126381], [10.147695, 5.578292, 6.456797]]}, "relaxed_by_dft_angstrom": {"symbols": ["Mo", "Mo", "Mo", "Mo", "Mo", "Mo", "Mo", "Mo", "Mo", "Mo", "Mo", "Mo", "Mo", "Mo", "Mo", "Mo", "Mo", "Mo", "Mo", "Mo", "Mo", "Mo", "Mo", "Mo", "Mo", "Mo", "Mo", "Mo", "Mo", "Mo", "Mo", "Mo", "Mo", "Mo", "Mo", "Mo", "Mo", "Mo", "Mo", "Mo", "Mo", "Mo", "Mo", "Mo", "Mo", "Mo", "Mo", "Mo", "Mo", "Mo", "Mo", "Mo", "Mo", "Mo", "Mo", "Mo", "Mo", "Mo", "Mo", "Mo", "Mo", "Mo", "Mo", "Mo", "Mo", "Mo", "Mo", "Mo", "Mo", "Mo", "Mo", "Mo", "Mo", "Mo", "Mo", "Mo", "Mo", "Mo", "Mo", "Mo", "Mo", "Mo", "Hg", "Mo", "Mo", "Mo", "Mo", "Mo", "Mo", "Mo", "Mo", "Mo", "Mo", "Mo", "Mo", "Mo"], "cell": [[8.912657, 0.0, 0.0], [4.456328, 7.718587, 0.0], [-1.931076, 0.771859, 22.430559]], "positions": [[-0.899254, 1.565606, 17.29141], [1.423762, 2.698496, 18.502765], [3.648433, 3.996952, 19.201224], [-0.800588, 1.410715, 20.145965], [1.416442, 2.708791, 21.081924], [3.652783, 3.987665, 21.983054], [1.128998, 0.640058, 0.486299], [3.334648, 1.90953, 1.3599], [5.583275, 3.218186, 2.253132], [1.127094, 0.640204, 3.298306], [3.372169, 1.950729, 3.945399], [5.636356, 3.117695, 5.191139], [1.23754, 3.00187, 16.085054], [5.700109, 8.140459, 15.36324], [3.462657, 1.722457, 14.440904], [1.240634, 2.99629, 13.508732], [5.691035, 8.152244, 12.619124], [3.46596, 1.717858, 11.703592], [1.23685, 3.003438, 10.782811], [1.236399, 0.431201, 9.877802], [3.462939, 1.724051, 8.97926], [1.240805, 2.997668, 8.042845], [1.229276, 0.442226, 7.154685], [3.457995, 1.693647, 6.383279], [1.330716, 5.42245, 17.291714], [3.653543, 6.56284, 18.503178], [5.874717, 7.858221, 19.209183], [1.429699, 5.268889, 20.139975], [3.64615, 6.569728, 21.080691], [5.873039, 7.849911, 21.967178], [3.35756, 4.503494, 0.449961], [5.587483, 5.813745, 1.360283], [7.824138, 7.07217, 2.327392], [3.440536, 4.45541, 3.206345], [5.578397, 5.767703, 3.948396], [7.840963, 6.978391, 5.252476], [3.465044, 6.861242, 16.084741], [3.472557, 4.280463, 15.365462], [5.689901, 5.580473, 14.440177], [3.469521, 6.856145, 13.509075], [3.464716, 4.292154, 12.616671], [5.692854, 5.575837, 11.702601], [3.465892, 6.863524, 10.783187], [3.464266, 4.287184, 9.870698], [5.690946, 5.580194, 8.977937], [3.470372, 6.856584, 8.051898], [3.454935, 4.297297, 7.11131], [5.702032, 5.595028, 6.388416], [3.559473, 1.562449, 17.297186], [5.881746, 2.700275, 18.504018], [8.103566, 3.996724, 19.205991], [3.655054, 1.412983, 20.141154], [5.877814, 2.707713, 21.082506], [8.109737, 3.97694, 21.96804], [5.581991, 0.642475, 0.449398], [7.836387, 1.912108, 1.359663], [10.036015, 3.22878, 2.305835], [5.58005, 0.728236, 3.226462], [7.789138, 1.948896, 3.94101], [10.09866, 3.093014, 5.207053], [5.69363, 3.002161, 16.085031], [10.156543, 8.14114, 15.360806], [7.919581, 1.72131, 14.442612], [5.695815, 2.997891, 13.508021], [10.148537, 8.153677, 12.617743], [7.919374, 1.718063, 11.704609], [5.69255, 3.004928, 10.77686], [5.695359, 0.427827, 9.872878], [7.919547, 1.723677, 8.98158], [5.695797, 2.998196, 8.037146], [5.694909, 0.430513, 7.14593], [7.930959, 1.701899, 6.379531], [5.787316, 5.422199, 17.295637], [8.109387, 6.559463, 18.485417], [10.333094, 7.858823, 19.206569], [5.881321, 5.269624, 20.141133], [8.103478, 6.567357, 21.050518], [10.346436, 7.850001, 21.967834], [7.810121, 4.505503, 0.449433], [10.039558, 5.788516, 1.214083], [12.252641, 7.075416, 2.316066], [7.733603, 4.464004, 3.219409], [10.051861, 5.779471, 3.862424], [12.346396, 6.973841, 5.22771], [7.92314, 6.860709, 16.070426], [7.928074, 4.280041, 15.362428], [10.148446, 5.579963, 14.438243], [7.923531, 6.856359, 13.504538], [7.91856, 4.291699, 12.617134], [10.149057, 5.577686, 11.702954], [7.920185, 6.863607, 10.783299], [7.924657, 4.286181, 9.871629], [10.148859, 5.578591, 8.999496], [7.922197, 6.858019, 8.058142], [7.927816, 4.293116, 7.126328], [10.148942, 5.578019, 6.418194]]}}, {"cell": "clean Σ5(310) tilt boundary", "k_mesh": [4, 3, 2], "energy_eV": -536478.7036538422, "stress_GPa": [[3.341, 0.0, -0.0], [0.0, 1.9473, -0.0], [-0.0, -0.0, 0.4191]], "total_site_moment_bohr_magnetons": 0.0, "start_made_by": "relaxation in the learned potential PET-OMat", "start_angstrom": {"symbols": ["Mo", "Mo", "Mo", "Mo", "Mo", "Mo", "Mo", "Mo", "Mo", "Mo", "Mo", "Mo", "Mo", "Mo", "Mo", "Mo", "Mo", "Mo", "Mo", "Mo", "Mo", "Mo", "Mo", "Mo", "Mo", "Mo", "Mo", "Mo", "Mo", "Mo", "Mo", "Mo", "Mo", "Mo", "Mo", "Mo", "Mo", "Mo", "Mo", "Mo", "Mo", "Mo", "Mo", "Mo", "Mo", "Mo", "Mo", "Mo", "Mo", "Mo", "Mo", "Mo", "Mo", "Mo", "Mo", "Mo", "Mo", "Mo", "Mo", "Mo", "Mo", "Mo", "Mo", "Mo", "Mo", "Mo", "Mo", "Mo", "Mo", "Mo", "Mo", "Mo", "Mo", "Mo", "Mo", "Mo", "Mo", "Mo", "Mo", "Mo", "Mo", "Mo", "Mo", "Mo", "Mo", "Mo", "Mo", "Mo", "Mo", "Mo", "Mo", "Mo", "Mo", "Mo", "Mo", "Mo", "Mo", "Mo", "Mo", "Mo", "Mo", "Mo", "Mo", "Mo", "Mo", "Mo", "Mo", "Mo"], "cell": [[9.4533, 0.0, 0.0], [0.0, 9.964653, 0.0], [0.0, 0.0, 18.447028]], "positions": [[1.595761, 3.231498, 14.533209], [3.253524, 1.236072, 15.439747], [3.229547, 4.246029, 16.446156], [1.664673, 2.236497, 17.459469], [0.089123, 0.262707, 18.42249], [3.229547, 3.235501, 0.988775], [1.677974, 1.263132, 1.995184], [1.595761, 4.250032, 2.901722], [3.5426, 2.213315, 4.105708], [1.96705, 0.285889, 13.329222], [2.338338, 3.231498, 12.125236], [0.680576, 1.236072, 11.218698], [3.855652, 4.246029, 10.212289], [2.269427, 2.236497, 9.198976], [0.693877, 0.262707, 8.235955], [3.855652, 3.235501, 7.222642], [2.256126, 1.263132, 6.216233], [2.338338, 4.250032, 5.309695], [3.171311, 8.213825, 14.533209], [4.829074, 6.218399, 15.439747], [4.805097, 9.228356, 16.446156], [3.240223, 7.218823, 17.459469], [1.664673, 5.245033, 18.42249], [4.805097, 8.217828, 0.988775], [3.253524, 6.245458, 1.995184], [3.171311, 9.232358, 2.901722], [5.11815, 7.195641, 4.105708], [3.5426, 5.268216, 13.329222], [3.913888, 8.213825, 12.125236], [2.256126, 6.218399, 11.218698], [5.431202, 9.228356, 10.212289], [3.844977, 7.218823, 9.198976], [2.269427, 5.245033, 8.235955], [5.431202, 8.217828, 7.222642], [3.831676, 6.245458, 6.216233], [3.913888, 9.232358, 5.309695], [4.746861, 3.231498, 14.533209], [6.404624, 1.236072, 15.439747], [6.380647, 4.246029, 16.446156], [4.815773, 2.236497, 17.459469], [3.240223, 0.262707, 18.42249], [6.380647, 3.235501, 0.988775], [4.829074, 1.263132, 1.995184], [4.746861, 4.250032, 2.901722], [6.6937, 2.213315, 4.105708], [5.11815, 0.285889, 13.329222], [5.489438, 3.231498, 12.125236], [3.831676, 1.236072, 11.218698], [7.006752, 4.246029, 10.212289], [5.420527, 2.236497, 9.198976], [3.844977, 0.262707, 8.235955], [7.006752, 3.235501, 7.222642], [5.407226, 1.263132, 6.216233], [5.489438, 4.250032, 5.309695], [6.322411, 8.213825, 14.533209], [7.980174, 6.218399, 15.439747], [7.956197, 9.228356, 16.446156], [6.391323, 7.218823, 17.459469], [4.815773, 5.245033, 18.42249], [7.956197, 8.217828, 0.988775], [6.404624, 6.245458, 1.995184], [6.322411, 9.232358, 2.901722], [8.26925, 7.195641, 4.105708], [6.6937, 5.268216, 13.329222], [7.064988, 8.213825, 12.125236], [5.407226, 6.218399, 11.218698], [8.582302, 9.228356, 10.212289], [6.996077, 7.218823, 9.198976], [5.420527, 5.245033, 8.235955], [8.582302, 8.217828, 7.222642], [6.982776, 6.245458, 6.216233], [7.064988, 9.232358, 5.309695], [7.897961, 3.231498, 14.533209], [0.102424, 1.236072, 15.439747], [0.078447, 4.246029, 16.446156], [7.966873, 2.236497, 17.459469], [6.391323, 0.262707, 18.42249], [0.078447, 3.235501, 0.988775], [7.980174, 1.263132, 1.995184], [7.897961, 4.250032, 2.901722], [0.3915, 2.213315, 4.105708], [8.26925, 0.285889, 13.329222], [8.640538, 3.231498, 12.125236], [6.982776, 1.236072, 11.218698], [0.704552, 4.246029, 10.212289], [8.571627, 2.236497, 9.198976], [6.996077, 0.262707, 8.235955], [0.704552, 3.235501, 7.222642], [8.558326, 1.263132, 6.216233], [8.640538, 4.250032, 5.309695], [0.020211, 8.213825, 14.533209], [1.677974, 6.218399, 15.439747], [1.653997, 9.228356, 16.446156], [0.089123, 7.218823, 17.459469], [7.966873, 5.245033, 18.42249], [1.653997, 8.217828, 0.988775], [0.102424, 6.245458, 1.995184], [0.020211, 9.232358, 2.901722], [1.96705, 7.195641, 4.105708], [0.3915, 5.268216, 13.329222], [0.762788, 8.213825, 12.125236], [8.558326, 6.218399, 11.218698], [2.280102, 9.228356, 10.212289], [0.693877, 7.218823, 9.198976], [8.571627, 5.245033, 8.235955], [2.280102, 8.217828, 7.222642], [0.680576, 6.245458, 6.216233], [0.762788, 9.232358, 5.309695]]}, "relaxed_by_dft_angstrom": {"symbols": ["Mo", "Mo", "Mo", "Mo", "Mo", "Mo", "Mo", "Mo", "Mo", "Mo", "Mo", "Mo", "Mo", "Mo", "Mo", "Mo", "Mo", "Mo", "Mo", "Mo", "Mo", "Mo", "Mo", "Mo", "Mo", "Mo", "Mo", "Mo", "Mo", "Mo", "Mo", "Mo", "Mo", "Mo", "Mo", "Mo", "Mo", "Mo", "Mo", "Mo", "Mo", "Mo", "Mo", "Mo", "Mo", "Mo", "Mo", "Mo", "Mo", "Mo", "Mo", "Mo", "Mo", "Mo", "Mo", "Mo", "Mo", "Mo", "Mo", "Mo", "Mo", "Mo", "Mo", "Mo", "Mo", "Mo", "Mo", "Mo", "Mo", "Mo", "Mo", "Mo", "Mo", "Mo", "Mo", "Mo", "Mo", "Mo", "Mo", "Mo", "Mo", "Mo", "Mo", "Mo", "Mo", "Mo", "Mo", "Mo", "Mo", "Mo", "Mo", "Mo", "Mo", "Mo", "Mo", "Mo", "Mo", "Mo", "Mo", "Mo", "Mo", "Mo", "Mo", "Mo", "Mo", "Mo", "Mo", "Mo"], "cell": [[9.4533, 0.0, 0.0], [0.0, 9.964653, 0.0], [0.0, 0.0, 18.447028]], "positions": [[1.545399, 3.231397, 14.525687], [3.215386, 1.236383, 15.444027], [3.210681, 4.246553, 16.451432], [1.638104, 2.239576, 17.453276], [0.062554, 0.259628, 18.428683], [3.210681, 3.234977, 0.983498], [1.639836, 1.262821, 1.990903], [1.545399, 4.250133, 2.909244], [3.5426, 2.216938, 4.105708], [1.96705, 0.282266, 13.329222], [2.388701, 3.231397, 12.132758], [0.718713, 1.236383, 11.214417], [3.874518, 4.246553, 10.207012], [2.295996, 2.239576, 9.205169], [0.720446, 0.259628, 8.229762], [3.874518, 3.234977, 7.227918], [2.294263, 1.262821, 6.220513], [2.388701, 4.250133, 5.302173], [3.120949, 8.213724, 14.525687], [4.790936, 6.218709, 15.444027], [4.786231, 9.22888, 16.451432], [3.213654, 7.221902, 17.453276], [1.638104, 5.241955, 18.428683], [4.786231, 8.217304, 0.983498], [3.215386, 6.245147, 1.990903], [3.120949, 9.23246, 2.909244], [5.11815, 7.199264, 4.105708], [3.5426, 5.264593, 13.329222], [3.964251, 8.213724, 12.132758], [2.294263, 6.218709, 11.214417], [5.450068, 9.22888, 10.207012], [3.871546, 7.221902, 9.205169], [2.295996, 5.241955, 8.229762], [5.450068, 8.217304, 7.227918], [3.869813, 6.245147, 6.220513], [3.964251, 9.23246, 5.302173], [4.696499, 3.231397, 14.525687], [6.366486, 1.236383, 15.444027], [6.361781, 4.246553, 16.451432], [4.789204, 2.239576, 17.453276], [3.213654, 0.259628, 18.428683], [6.361781, 3.234977, 0.983498], [4.790936, 1.262821, 1.990903], [4.696499, 4.250133, 2.909244], [6.6937, 2.216938, 4.105708], [5.11815, 0.282266, 13.329222], [5.539801, 3.231397, 12.132758], [3.869813, 1.236383, 11.214417], [7.025618, 4.246553, 10.207012], [5.447096, 2.239576, 9.205169], [3.871546, 0.259628, 8.229762], [7.025618, 3.234977, 7.227918], [5.445363, 1.262821, 6.220513], [5.539801, 4.250133, 5.302173], [6.272049, 8.213724, 14.525687], [7.942036, 6.218709, 15.444027], [7.937331, 9.22888, 16.451432], [6.364754, 7.221902, 17.453276], [4.789204, 5.241955, 18.428683], [7.937331, 8.217304, 0.983498], [6.366486, 6.245147, 1.990903], [6.272049, 9.23246, 2.909244], [8.26925, 7.199264, 4.105708], [6.6937, 5.264593, 13.329222], [7.115351, 8.213724, 12.132758], [5.445363, 6.218709, 11.214417], [8.601168, 9.22888, 10.207012], [7.022646, 7.221902, 9.205169], [5.447096, 5.241955, 8.229762], [8.601168, 8.217304, 7.227918], [7.020913, 6.245147, 6.220513], [7.115351, 9.23246, 5.302173], [7.847599, 3.231397, 14.525687], [0.064286, 1.236383, 15.444027], [0.059581, 4.246553, 16.451432], [7.940304, 2.239576, 17.453276], [6.364754, 0.259628, 18.428683], [0.059581, 3.234977, 0.983498], [7.942036, 1.262821, 1.990903], [7.847599, 4.250133, 2.909244], [0.3915, 2.216938, 4.105708], [8.26925, 0.282266, 13.329222], [8.690901, 3.231397, 12.132758], [7.020913, 1.236383, 11.214417], [0.723418, 4.246553, 10.207012], [8.598196, 2.239576, 9.205169], [7.022646, 0.259628, 8.229762], [0.723418, 3.234977, 7.227918], [8.596463, 1.262821, 6.220513], [8.690901, 4.250133, 5.302173], [-0.030151, 8.213724, 14.525687], [1.639836, 6.218709, 15.444027], [1.635131, 9.22888, 16.451432], [0.062554, 7.221902, 17.453276], [7.940304, 5.241955, 18.428683], [1.635131, 8.217304, 0.983498], [0.064286, 6.245147, 1.990903], [-0.030151, 9.23246, 2.909244], [1.96705, 7.199264, 4.105708], [0.3915, 5.264593, 13.329222], [0.813151, 8.213724, 12.132758], [8.596463, 6.218709, 11.214417], [2.298968, 9.22888, 10.207012], [0.720446, 7.221902, 9.205169], [8.598196, 5.241955, 8.229762], [2.298968, 8.217304, 7.227918], [0.718713, 6.245147, 6.220513], [0.813151, 9.23246, 5.302173]]}}, {"cell": "Σ5(310) tilt boundary with one Hg", "site": "in place of one Mo, 0.2 Å from site 1, 14 neighbours at 2.70–3.38 Å and the next at 4.06", "energy_from_the_grain_eV": -0.936, "k_mesh": [4, 3, 2], "energy_eV": -545337.8336031005, "stress_GPa": [[2.8917, -0.0, 0.2169], [-0.0, 1.6207, -0.0], [0.2169, -0.0, -0.4149]], "total_site_moment_bohr_magnetons": 0.0, "start_made_by": "relaxation in the learned potential PET-OMat", "start_angstrom": {"symbols": ["Mo", "Mo", "Mo", "Mo", "Mo", "Mo", "Mo", "Mo", "Mo", "Mo", "Mo", "Mo", "Mo", "Mo", "Mo", "Mo", "Mo", "Mo", "Mo", "Mo", "Mo", "Mo", "Mo", "Mo", "Mo", "Mo", "Mo", "Mo", "Mo", "Mo", "Mo", "Mo", "Mo", "Mo", "Mo", "Mo", "Mo", "Mo", "Mo", "Mo", "Mo", "Mo", "Mo", "Mo", "Hg", "Mo", "Mo", "Mo", "Mo", "Mo", "Mo", "Mo", "Mo", "Mo", "Mo", "Mo", "Mo", "Mo", "Mo", "Mo", "Mo", "Mo", "Mo", "Mo", "Mo", "Mo", "Mo", "Mo", "Mo", "Mo", "Mo", "Mo", "Mo", "Mo", "Mo", "Mo", "Mo", "Mo", "Mo", "Mo", "Mo", "Mo", "Mo", "Mo", "Mo", "Mo", "Mo", "Mo", "Mo", "Mo", "Mo", "Mo", "Mo", "Mo", "Mo", "Mo", "Mo", "Mo", "Mo", "Mo", "Mo", "Mo", "Mo", "Mo", "Mo", "Mo", "Mo", "Mo"], "cell": [[9.4533, 0.0, 0.0], [0.0, 9.964653, 0.0], [0.0, 0.0, 18.447028]], "positions": [[1.553954, 3.236158, 14.529854], [3.223898, 1.23867, 15.445701], [3.220716, 4.251866, 16.452593], [1.651831, 2.243711, 17.454513], [0.089414, 0.255881, 18.41126], [3.224325, 3.239394, 0.982087], [1.649365, 1.270053, 1.99968], [1.567081, 4.246618, 2.911769], [3.546473, 2.238407, 4.116429], [1.968191, 0.285244, 13.334997], [2.38243, 3.236158, 12.140141], [0.712485, 1.23867, 11.224293], [3.866631, 4.252214, 10.219268], [2.284553, 2.243711, 9.215482], [0.711657, 0.259065, 8.239309], [3.859424, 3.242347, 7.249087], [2.287018, 1.270053, 6.223286], [2.369302, 4.246618, 5.311198], [3.128665, 8.21667, 14.533496], [4.798709, 6.222235, 15.445997], [4.79641, 9.231101, 16.45446], [3.225766, 7.223391, 17.458251], [1.653016, 5.24621, 18.434306], [4.802484, 8.211776, 0.98821], [3.234854, 6.241544, 2.004117], [3.131835, 9.23633, 2.918513], [5.118473, 7.210078, 4.109376], [3.542476, 5.270592, 13.334461], [3.955913, 8.215655, 12.138067], [2.286689, 6.220997, 11.222298], [5.442237, 9.230702, 10.220149], [3.859401, 7.224068, 9.213585], [2.283367, 5.24621, 8.235689], [5.438854, 8.209573, 7.243016], [3.851154, 6.254903, 6.22708], [3.958299, 9.240342, 5.321722], [4.700214, 3.236443, 14.527791], [6.375276, 1.24085, 15.436583], [6.371548, 4.250254, 16.452549], [4.801445, 2.246023, 17.438996], [3.224727, 0.259065, 18.430686], [6.37192, 3.246155, 0.962446], [4.768002, 1.256438, 1.937865], [4.705517, 4.264058, 2.915026], [6.694841, 2.057209, 4.111483], [5.117818, 0.281165, 13.334388], [5.535639, 3.237861, 12.146675], [3.861445, 1.239858, 11.230368], [7.018134, 4.250254, 10.217445], [5.435801, 2.248483, 9.243181], [3.846969, 0.255881, 8.258735], [7.017762, 3.246155, 7.26052], [5.407184, 1.246859, 6.353096], [5.493142, 4.299307, 5.356758], [6.279001, 8.21474, 14.529364], [7.9522, 6.223274, 15.44382], [7.947444, 9.230702, 16.449845], [6.377231, 7.222522, 17.453872], [4.802547, 5.246388, 18.426581], [7.950828, 8.209573, 0.979949], [6.384116, 6.247105, 1.995418], [6.285535, 9.222025, 2.893797], [8.27121, 7.210078, 4.113591], [6.694841, 5.271607, 13.334997], [7.110682, 8.21474, 12.140631], [5.437482, 6.223274, 11.226174], [8.593271, 9.231101, 10.215534], [7.012452, 7.222522, 9.216123], [5.433857, 5.245531, 8.249326], [8.587197, 8.211776, 7.234756], [7.005567, 6.247105, 6.227548], [7.104148, 9.222025, 5.32917], [7.854044, 3.237861, 14.52332], [0.074938, 1.239858, 15.439626], [0.06975, 4.252214, 16.450726], [7.953882, 2.248483, 17.426814], [6.379214, 0.262039, 18.410924], [0.076957, 3.242347, 0.973879], [7.982499, 1.246859, 1.86987], [7.896541, 4.299307, 2.866209], [0.389909, 2.238407, 4.106538], [8.271864, 0.281165, 13.335607], [8.689469, 3.236443, 12.142204], [7.014407, 1.24085, 11.233411], [0.715665, 4.251866, 10.217401], [8.588239, 2.246023, 9.230999], [7.01047, 0.262039, 8.259071], [0.712056, 3.239394, 7.240879], [8.621681, 1.256438, 6.285101], [8.684166, 4.264058, 5.307941], [-0.01953, 8.215655, 14.531928], [1.649693, 6.220997, 15.447696], [1.646751, 9.229269, 16.444311], [0.076982, 7.224068, 17.45641], [7.955826, 5.245531, 18.420669], [1.651715, 8.227539, 0.984725], [0.085229, 6.254903, 1.995886], [-0.021916, 9.240342, 2.901245], [1.968191, 7.205266, 4.111483], [0.393907, 5.270592, 13.335534], [0.807719, 8.21667, 12.136499], [8.590974, 6.222235, 11.223997], [2.28963, 9.229269, 10.225683], [0.710617, 7.223391, 9.211744], [8.587137, 5.246388, 8.243414], [2.284666, 8.227539, 7.238241], [0.701528, 6.241544, 6.218849], [0.804549, 9.23633, 5.304454]]}, "relaxed_by_dft_angstrom": {"symbols": ["Mo", "Mo", "Mo", "Mo", "Mo", "Mo", "Mo", "Mo", "Mo", "Mo", "Mo", "Mo", "Mo", "Mo", "Mo", "Mo", "Mo", "Mo", "Mo", "Mo", "Mo", "Mo", "Mo", "Mo", "Mo", "Mo", "Mo", "Mo", "Mo", "Mo", "Mo", "Mo", "Mo", "Mo", "Mo", "Mo", "Mo", "Mo", "Mo", "Mo", "Mo", "Mo", "Mo", "Mo", "Hg", "Mo", "Mo", "Mo", "Mo", "Mo", "Mo", "Mo", "Mo", "Mo", "Mo", "Mo", "Mo", "Mo", "Mo", "Mo", "Mo", "Mo", "Mo", "Mo", "Mo", "Mo", "Mo", "Mo", "Mo", "Mo", "Mo", "Mo", "Mo", "Mo", "Mo", "Mo", "Mo", "Mo", "Mo", "Mo", "Mo", "Mo", "Mo", "Mo", "Mo", "Mo", "Mo", "Mo", "Mo", "Mo", "Mo", "Mo", "Mo", "Mo", "Mo", "Mo", "Mo", "Mo", "Mo", "Mo", "Mo", "Mo", "Mo", "Mo", "Mo", "Mo", "Mo", "Mo"], "cell": [[9.4533, 0.0, 0.0], [0.0, 9.964653, 0.0], [0.0, 0.0, 18.447028]], "positions": [[1.551827, 3.236022, 14.527144], [3.226186, 1.235194, 15.447473], [3.216795, 4.249217, 16.451696], [1.648383, 2.241169, 17.452559], [0.087816, 0.254722, 18.407916], [3.218315, 3.240789, 0.982332], [1.662258, 1.274242, 2.005907], [1.558103, 4.251325, 2.909771], [3.545558, 2.240423, 4.125949], [1.968191, 0.289019, 13.334997], [2.384555, 3.236022, 12.14285], [0.710197, 1.235194, 11.222522], [3.869164, 4.249609, 10.219992], [2.288, 2.241169, 9.217435], [0.712342, 0.25837, 8.240051], [3.867177, 3.233085, 7.244973], [2.274124, 1.274242, 6.217059], [2.378279, 4.251325, 5.313195], [3.12177, 8.216384, 14.530985], [4.79966, 6.220328, 15.446992], [4.792919, 9.229287, 16.45454], [3.221957, 7.22321, 17.45761], [1.647695, 5.242716, 18.432817], [4.799499, 8.214976, 0.992121], [3.233995, 6.241029, 1.997154], [3.140472, 9.235645, 2.91802], [5.109689, 7.214826, 4.106748], [3.544583, 5.270079, 13.335431], [3.963427, 8.216669, 12.142408], [2.28794, 6.218864, 11.222931], [5.446713, 9.230795, 10.222962], [3.863998, 7.220933, 9.216093], [2.288688, 5.242716, 8.237178], [5.441634, 8.212618, 7.240995], [3.857269, 6.250108, 6.233423], [3.952032, 9.246991, 5.323109], [4.698033, 3.238448, 14.526379], [6.376866, 1.240845, 15.4364], [6.369382, 4.249274, 16.45593], [4.799634, 2.244266, 17.441994], [3.22404, 0.25837, 18.429944], [6.365917, 3.24491, 0.97949], [4.783, 1.271647, 1.945047], [4.698893, 4.266608, 2.919793], [6.694841, 2.026917, 4.111483], [5.117246, 0.286705, 13.335017], [5.538789, 3.241282, 12.149302], [3.858572, 1.239461, 11.228498], [7.0203, 4.249274, 10.214064], [5.440152, 2.247694, 9.241546], [3.848567, 0.254722, 8.262078], [7.023766, 3.24491, 7.243476], [5.403865, 1.245964, 6.347404], [5.510283, 4.291054, 5.339122], [6.273291, 8.216139, 14.52668], [7.952181, 6.223339, 15.447074], [7.94297, 9.230795, 16.447032], [6.372781, 7.222408, 17.454752], [4.797516, 5.247831, 18.427406], [7.948049, 8.212618, 0.981971], [6.383913, 6.249726, 2.002763], [6.287782, 9.228804, 2.900378], [8.279993, 7.214826, 4.116219], [6.694841, 5.27313, 13.334997], [7.116392, 8.216139, 12.143315], [5.437502, 6.223339, 11.222921], [8.596763, 9.229287, 10.215455], [7.016901, 7.222408, 9.215242], [5.437882, 5.244456, 8.244173], [8.590184, 8.214976, 7.230845], [7.00577, 6.249726, 6.220204], [7.1019, 9.228804, 5.322588], [7.850894, 3.241282, 14.520693], [0.07781, 1.239461, 15.441496], [0.067219, 4.249609, 16.450002], [7.949531, 2.247694, 17.428448], [6.382111, 0.260193, 18.408867], [0.069205, 3.233085, 0.977993], [7.985817, 1.245964, 1.875563], [7.8794, 4.291054, 2.883844], [0.390824, 2.240423, 4.097018], [8.272436, 0.286705, 13.334978], [8.69165, 3.238448, 12.143615], [7.012816, 1.240845, 11.233594], [0.719588, 4.249217, 10.218299], [8.590049, 2.244266, 9.228], [7.007572, 0.260193, 8.261127], [0.718067, 3.240789, 7.240635], [8.606683, 1.271647, 6.27792], [8.69079, 4.266608, 5.303174], [-0.027044, 8.216669, 14.527586], [1.648443, 6.218864, 15.447064], [1.641849, 9.228253, 16.44576], [0.072385, 7.220933, 17.453902], [7.951801, 5.244456, 18.425821], [1.645184, 8.226012, 0.987732], [0.079113, 6.250108, 1.989544], [-0.01565, 9.246991, 2.899857], [1.968191, 7.209848, 4.111483], [0.391799, 5.270079, 13.334564], [0.814612, 8.216384, 12.139009], [8.590023, 6.220328, 11.223002], [2.294533, 9.228253, 10.224235], [0.714426, 7.22321, 9.212385], [8.592166, 5.247831, 8.242588], [2.291198, 8.226012, 7.235234], [0.702387, 6.241029, 6.225813], [0.795911, 9.235645, 5.304947]]}}, {"cell": "Σ5(310) tilt boundary with one Hg", "site": "in place of one Mo, 0.1 Å from site 2, with like sites only 2.54 Å apart, 13 neighbours at 2.63–3.35 Å and the next at 3.95", "energy_from_the_grain_eV": -0.746, "k_mesh": [4, 3, 2], "energy_eV": -545337.6406955261, "stress_GPa": [[3.0434, -0.0475, 0.0534], [-0.0475, 1.6249, 0.1554], [0.0534, 0.1554, -0.5337]], "total_site_moment_bohr_magnetons": 0.0, "start_made_by": "relaxation in the learned potential PET-OMat", "start_angstrom": {"symbols": ["Mo", "Mo", "Mo", "Mo", "Mo", "Mo", "Mo", "Mo", "Mo", "Mo", "Mo", "Mo", "Mo", "Mo", "Mo", "Mo", "Mo", "Mo", "Mo", "Mo", "Mo", "Mo", "Mo", "Mo", "Mo", "Mo", "Mo", "Mo", "Mo", "Mo", "Mo", "Mo", "Mo", "Mo", "Mo", "Mo", "Mo", "Mo", "Mo", "Mo", "Mo", "Mo", "Mo", "Mo", "Mo", "Mo", "Mo", "Mo", "Mo", "Mo", "Mo", "Mo", "Mo", "Mo", "Mo", "Mo", "Mo", "Mo", "Mo", "Mo", "Mo", "Hg", "Mo", "Mo", "Mo", "Mo", "Mo", "Mo", "Mo", "Mo", "Mo", "Mo", "Mo", "Mo", "Mo", "Mo", "Mo", "Mo", "Mo", "Mo", "Mo", "Mo", "Mo", "Mo", "Mo", "Mo", "Mo", "Mo", "Mo", "Mo", "Mo", "Mo", "Mo", "Mo", "Mo", "Mo", "Mo", "Mo", "Mo", "Mo", "Mo", "Mo", "Mo", "Mo", "Mo", "Mo", "Mo", "Mo"], "cell": [[9.4533, 0.0, 0.0], [0.0, 9.964653, 0.0], [0.0, 0.0, 18.447028]], "positions": [[1.54909, 3.233178, 14.527359], [3.22151, 1.245628, 15.442348], [3.215728, 4.254704, 16.450946], [1.646095, 2.250544, 17.454185], [0.076065, 0.277653, 18.419292], [3.208637, 3.252786, 0.978924], [1.649963, 1.270682, 1.996661], [1.547782, 4.263643, 2.913905], [3.549843, 2.215775, 4.104571], [1.968534, 0.288221, 13.334153], [2.385898, 3.234197, 12.138139], [0.716294, 1.23728, 11.222722], [3.870482, 4.246387, 10.216996], [2.291191, 2.237049, 9.213446], [0.717518, 0.258102, 8.240148], [3.865685, 3.228488, 7.240931], [2.285623, 1.256501, 6.221942], [2.38616, 4.245016, 5.309628], [3.127777, 8.223564, 14.53031], [4.797021, 6.225148, 15.443481], [4.791756, 9.242149, 16.442587], [3.206411, 7.222723, 17.437026], [1.641186, 5.261873, 18.423651], [4.757148, 8.198545, 0.911472], [3.220926, 6.251314, 1.98923], [3.135962, 9.237946, 2.900832], [5.069819, 7.026242, 4.173911], [3.542136, 5.269407, 13.337065], [3.964756, 8.216749, 12.144655], [2.2906, 6.220627, 11.219559], [5.447696, 9.230087, 10.223482], [3.866351, 7.221451, 9.224992], [2.288913, 5.236979, 8.243583], [5.444174, 8.215885, 7.254955], [3.857837, 6.236878, 6.256316], [3.93693, 9.210845, 5.323902], [4.699975, 3.238045, 14.525734], [6.370324, 1.239891, 15.462161], [6.366319, 4.252969, 16.450324], [4.796151, 2.249954, 17.44594], [3.221048, 0.274995, 18.423412], [6.366013, 3.25943, 0.980234], [4.772219, 1.326961, 1.959957], [4.702455, 4.272576, 2.911846], [6.698836, 2.243102, 4.099619], [5.120939, 0.292154, 13.333205], [5.535918, 3.236286, 12.13793], [3.864913, 1.238834, 11.22455], [7.024536, 4.245854, 10.217589], [5.442484, 2.238256, 9.219917], [3.866895, 0.258188, 8.245938], [7.022744, 3.222947, 7.24679], [5.432708, 1.262049, 6.245231], [5.529691, 4.228932, 5.315933], [6.275946, 8.2239, 14.526973], [7.945216, 6.22525, 15.443612], [7.942449, 9.245449, 16.438302], [6.370399, 7.229241, 17.4394], [4.795395, 5.242392, 18.426523], [8.001404, 8.203819, 0.902669], [6.376492, 6.277463, 1.987784], [6.319625, 9.232886, 2.936734], [8.282694, 7.173658, 4.136518], [6.695645, 5.267669, 13.332164], [7.116968, 8.213582, 12.141589], [5.441139, 6.220395, 11.226326], [8.601564, 9.227462, 10.220299], [7.019715, 7.217813, 9.223624], [5.44551, 5.236984, 8.244676], [8.595576, 8.213114, 7.250871], [7.011079, 6.222504, 6.235139], [7.099624, 9.231207, 5.459588], [7.848728, 3.236128, 14.523591], [0.067289, 1.245558, 15.440749], [0.063901, 4.256122, 16.449459], [7.948487, 2.252759, 17.444752], [6.374689, 0.258914, 18.453192], [0.076508, 3.261824, 0.9789], [7.994494, 1.33694, 1.956045], [7.844234, 4.269247, 2.914356], [0.39766, 2.214001, 4.113832], [8.272582, 0.28454, 13.333067], [8.689189, 3.231065, 12.137439], [7.017116, 1.241428, 11.235729], [0.721195, 4.244368, 10.213291], [8.59538, 2.237719, 9.216189], [7.019697, 0.263874, 8.275103], [0.719842, 3.230943, 7.232629], [8.584067, 1.249223, 6.23575], [8.678961, 4.24223, 5.310842], [-0.025053, 8.220325, 14.530948], [1.646057, 6.223199, 15.425475], [1.641906, 9.23991, 16.454069], [0.07669, 7.227937, 17.443505], [7.941143, 5.24312, 18.426667], [1.651882, 8.232754, 0.989486], [0.071862, 6.25855, 1.989356], [-0.002158, 9.247139, 2.88638], [1.960888, 7.201898, 4.109806], [0.393536, 5.265752, 13.33431], [0.815555, 8.213944, 12.14271], [8.594684, 6.218771, 11.22355], [2.296242, 9.228143, 10.218841], [0.718812, 7.216502, 9.221482], [8.595058, 5.239481, 8.238964], [2.287693, 8.218566, 7.237389], [0.713617, 6.238457, 6.225876], [0.801219, 9.227009, 5.301968]]}, "relaxed_by_dft_angstrom": {"symbols": ["Mo", "Mo", "Mo", "Mo", "Mo", "Mo", "Mo", "Mo", "Mo", "Mo", "Mo", "Mo", "Mo", "Mo", "Mo", "Mo", "Mo", "Mo", "Mo", "Mo", "Mo", "Mo", "Mo", "Mo", "Mo", "Mo", "Mo", "Mo", "Mo", "Mo", "Mo", "Mo", "Mo", "Mo", "Mo", "Mo", "Mo", "Mo", "Mo", "Mo", "Mo", "Mo", "Mo", "Mo", "Mo", "Mo", "Mo", "Mo", "Mo", "Mo", "Mo", "Mo", "Mo", "Mo", "Mo", "Mo", "Mo", "Mo", "Mo", "Mo", "Mo", "Hg", "Mo", "Mo", "Mo", "Mo", "Mo", "Mo", "Mo", "Mo", "Mo", "Mo", "Mo", "Mo", "Mo", "Mo", "Mo", "Mo", "Mo", "Mo", "Mo", "Mo", "Mo", "Mo", "Mo", "Mo", "Mo", "Mo", "Mo", "Mo", "Mo", "Mo", "Mo", "Mo", "Mo", "Mo", "Mo", "Mo", "Mo", "Mo", "Mo", "Mo", "Mo", "Mo", "Mo", "Mo", "Mo", "Mo"], "cell": [[9.4533, 0.0, 0.0], [0.0, 9.964653, 0.0], [0.0, 0.0, 18.447028]], "positions": [[1.546752, 3.236888, 14.530178], [3.219257, 1.249212, 15.444192], [3.208901, 4.257645, 16.447581], [1.638358, 2.251776, 17.457549], [0.071486, 0.279113, 18.418308], [3.201478, 3.25804, 0.977896], [1.647767, 1.264596, 1.999534], [1.548471, 4.266653, 2.911727], [3.548813, 2.216885, 4.102913], [1.967289, 0.293825, 13.332511], [2.387885, 3.236599, 12.140694], [0.71491, 1.236044, 11.221305], [3.874533, 4.243543, 10.217189], [2.297244, 2.234862, 9.213542], [0.725885, 0.256986, 8.23987], [3.874304, 3.221831, 7.236111], [2.289174, 1.261181, 6.220492], [2.39047, 4.249607, 5.302715], [3.12686, 8.229702, 14.53113], [4.795733, 6.227521, 15.444549], [4.78433, 9.247793, 16.435992], [3.201892, 7.22918, 17.436796], [1.634321, 5.265717, 18.425439], [4.749699, 8.206904, 0.918602], [3.221397, 6.258497, 1.97825], [3.141166, 9.242175, 2.902702], [5.087373, 7.007091, 4.188299], [3.538784, 5.274403, 13.338927], [3.975426, 8.213601, 12.150543], [2.291241, 6.216196, 11.216205], [5.453425, 9.228947, 10.224863], [3.875607, 7.221974, 9.224419], [2.291753, 5.236707, 8.247774], [5.458839, 8.214819, 7.247403], [3.858291, 6.229232, 6.264959], [3.946393, 9.200491, 5.315682], [4.694767, 3.242114, 14.519892], [6.369261, 1.243724, 15.462388], [6.359993, 4.255982, 16.444281], [4.788017, 2.252073, 17.443094], [3.208853, 0.275968, 18.421653], [6.354683, 3.266833, 0.980871], [4.774765, 1.322398, 1.961725], [4.705383, 4.28289, 2.912272], [6.696042, 2.211788, 4.095145], [5.119867, 0.297775, 13.331047], [5.537768, 3.238069, 12.136211], [3.864963, 1.235262, 11.222925], [7.029123, 4.242584, 10.216063], [5.449519, 2.234606, 9.218217], [3.87191, 0.256527, 8.242994], [7.030243, 3.223566, 7.243823], [5.429555, 1.259423, 6.242057], [5.534118, 4.217057, 5.312547], [6.271666, 8.22592, 14.521383], [7.942945, 6.227851, 15.446072], [7.934084, 9.248002, 16.435892], [6.363284, 7.230398, 17.435717], [4.788354, 5.245148, 18.424701], [7.982268, 8.209992, 0.914077], [6.378154, 6.291241, 1.980028], [6.31926, 9.234402, 2.950783], [8.280685, 7.171469, 4.150315], [6.69412, 5.267566, 13.330697], [7.125099, 8.214432, 12.146541], [5.442393, 6.218514, 11.223708], [8.607665, 9.222704, 10.222355], [7.025707, 7.216276, 9.223524], [5.447112, 5.235028, 8.246344], [8.60549, 8.215863, 7.246864], [7.00717, 6.218011, 6.244343], [7.118891, 9.231278, 5.457273], [7.842259, 3.238214, 14.518472], [0.069781, 1.250018, 15.442051], [0.057321, 4.256913, 16.449736], [7.941627, 2.256366, 17.443668], [6.363731, 0.262652, 18.45128], [0.065586, 3.258018, 0.984009], [7.985826, 1.316549, 1.946231], [7.831723, 4.262287, 2.916339], [0.391884, 2.229068, 4.114234], [8.272546, 0.291358, 13.332739], [8.691679, 3.229078, 12.136401], [7.017732, 1.238909, 11.234997], [0.725399, 4.242827, 10.214661], [8.599609, 2.233307, 9.215109], [7.027927, 0.263366, 8.274605], [0.725816, 3.229501, 7.229432], [8.586621, 1.250347, 6.223591], [8.675894, 4.243656, 5.306294], [-0.031649, 8.225064, 14.531201], [1.645185, 6.228991, 15.425815], [1.633792, 9.241251, 16.45268], [0.067454, 7.231167, 17.444772], [7.936402, 5.2476, 18.429487], [1.64137, 8.237102, 0.992474], [0.068533, 6.258022, 1.99297], [-0.025988, 9.237823, 2.902544], [1.97652, 7.190155, 4.113051], [0.389781, 5.259997, 13.33271], [0.824363, 8.211651, 12.149357], [8.596364, 6.214737, 11.223279], [2.303258, 9.225159, 10.224763], [0.726324, 7.214428, 9.224575], [8.597941, 5.237514, 8.240205], [2.293735, 8.219089, 7.238714], [0.717204, 6.239359, 6.227728], [0.831519, 9.228285, 5.297266]]}}, {"cell": "Σ5(310) tilt boundary with one Hg", "site": "in place of one Mo, 0.1 Å from site 3, 13 neighbours at 2.74–3.21 Å and the next at 3.98", "energy_from_the_grain_eV": -0.549, "k_mesh": [4, 3, 2], "energy_eV": -545337.4472819978, "stress_GPa": [[2.9231, 0.0052, 0.06], [0.0052, 1.4414, 0.0971], [0.06, 0.0971, -0.3749]], "total_site_moment_bohr_magnetons": 0.0, "start_made_by": "relaxation in the learned potential PET-OMat", "start_angstrom": {"symbols": ["Mo", "Mo", "Mo", "Mo", "Mo", "Mo", "Mo", "Mo", "Mo", "Mo", "Mo", "Mo", "Mo", "Mo", "Mo", "Mo", "Mo", "Mo", "Mo", "Mo", "Mo", "Mo", "Mo", "Mo", "Mo", "Mo", "Mo", "Mo", "Mo", "Mo", "Mo", "Mo", "Mo", "Mo", "Mo", "Mo", "Mo", "Mo", "Mo", "Mo", "Mo", "Mo", "Hg", "Mo", "Mo", "Mo", "Mo", "Mo", "Mo", "Mo", "Mo", "Mo", "Mo", "Mo", "Mo", "Mo", "Mo", "Mo", "Mo", "Mo", "Mo", "Mo", "Mo", "Mo", "Mo", "Mo", "Mo", "Mo", "Mo", "Mo", "Mo", "Mo", "Mo", "Mo", "Mo", "Mo", "Mo", "Mo", "Mo", "Mo", "Mo", "Mo", "Mo", "Mo", "Mo", "Mo", "Mo", "Mo", "Mo", "Mo", "Mo", "Mo", "Mo", "Mo", "Mo", "Mo", "Mo", "Mo", "Mo", "Mo", "Mo", "Mo", "Mo", "Mo", "Mo", "Mo", "Mo", "Mo"], "cell": [[9.4533, 0.0, 0.0], [0.0, 9.964653, 0.0], [0.0, 0.0, 18.447028]], "positions": [[1.550699, 3.238177, 14.525978], [3.220064, 1.246067, 15.437738], [3.214486, 4.26084, 16.438508], [1.641763, 2.248811, 17.446799], [0.067768, 0.270493, 18.436611], [3.182674, 3.294439, 0.937047], [1.653238, 1.267737, 1.986278], [1.549445, 4.248283, 2.909196], [3.50205, 2.245182, 4.256063], [1.96878, 0.285099, 13.335698], [2.387616, 3.232541, 12.138522], [0.714965, 1.238961, 11.223538], [3.872651, 4.248587, 10.219046], [2.291817, 2.23915, 9.217512], [0.712438, 0.255638, 8.244423], [3.869743, 3.237151, 7.250672], [2.283733, 1.263823, 6.244394], [2.372249, 4.2483, 5.318832], [3.127185, 8.22095, 14.529547], [4.793853, 6.226543, 15.439701], [4.789711, 9.237078, 16.44641], [3.221907, 7.226342, 17.454444], [1.635634, 5.261125, 18.422512], [4.785044, 8.2359, 0.991856], [3.229394, 6.242364, 1.998864], [3.048965, 9.17937, 2.94785], [5.121424, 7.172928, 4.109329], [3.544826, 5.268352, 13.330343], [3.962407, 8.21618, 12.137347], [2.291437, 6.220578, 11.222627], [5.448116, 9.230449, 10.214461], [3.868452, 7.222294, 9.216655], [2.293775, 5.24187, 8.243866], [5.448688, 8.214988, 7.238033], [3.866481, 6.23981, 6.241268], [3.95428, 9.211418, 5.320952], [4.704294, 3.233831, 14.53659], [6.371453, 1.245615, 15.43397], [6.367486, 4.261124, 16.4322], [4.796484, 2.243618, 17.462043], [3.193857, 0.249735, 18.397295], [6.415224, 3.307332, 0.921461], [4.831607, 1.304886, 2.066545], [4.705728, 4.244073, 2.886243], [6.756915, 2.253356, 4.183888], [5.119161, 0.286707, 13.331567], [5.538377, 3.233954, 12.137669], [3.86661, 1.23899, 11.22168], [7.021946, 4.248168, 10.215418], [5.44406, 2.239841, 9.212009], [3.868155, 0.257467, 8.242256], [7.018469, 3.239198, 7.237908], [5.439099, 1.259759, 6.232744], [5.532884, 4.255193, 5.304993], [6.276128, 8.219915, 14.527108], [7.945067, 6.226645, 15.442695], [7.950904, 9.230717, 16.443583], [6.369049, 7.225625, 17.451121], [4.793284, 5.26742, 18.419085], [7.943712, 8.213549, 0.984472], [6.373239, 6.245106, 1.99005], [6.310514, 9.143857, 2.948628], [8.283404, 7.179101, 4.114802], [6.695042, 5.269384, 13.329155], [7.113225, 8.217148, 12.136302], [5.441891, 6.222527, 11.22061], [8.597943, 9.231183, 10.211875], [7.019056, 7.222696, 9.213244], [5.44462, 5.239478, 8.239925], [8.598973, 8.214944, 7.236706], [7.017413, 6.241755, 6.230561], [7.113547, 9.223157, 5.304517], [7.852694, 3.238856, 14.524018], [0.069143, 1.241599, 15.446871], [0.065793, 4.254042, 16.451001], [7.952061, 2.247376, 17.443837], [6.40627, 0.241518, 18.377277], [0.069774, 3.239243, 0.984754], [7.931828, 1.262833, 1.992151], [7.854444, 4.246356, 2.905513], [0.400734, 2.208583, 4.106339], [8.269861, 0.287168, 13.333441], [8.688975, 3.233818, 12.134889], [7.017051, 1.239479, 11.220634], [0.720101, 4.24778, 10.216704], [8.592183, 2.239776, 9.214702], [7.017619, 0.26122, 8.236321], [0.712167, 3.234746, 7.246239], [8.595035, 1.26122, 6.231174], [8.696184, 4.25238, 5.306723], [-0.027772, 8.216277, 14.515205], [1.643255, 6.228393, 15.442178], [1.636224, 9.234207, 16.451233], [0.069799, 7.240397, 17.448619], [7.952122, 5.255356, 18.419501], [1.63713, 8.222113, 0.989286], [0.072288, 6.246808, 1.993431], [-0.030327, 9.24185, 2.910036], [1.959732, 7.165178, 4.124196], [0.39295, 5.268092, 13.331354], [0.81149, 8.215563, 12.136297], [8.592759, 6.222341, 11.221019], [2.297039, 9.230038, 10.214104], [0.716534, 7.222557, 9.217987], [8.593984, 5.241751, 8.239071], [2.293303, 8.2155, 7.238239], [0.709469, 6.246319, 6.247066], [0.805288, 9.223202, 5.306866]]}, "relaxed_by_dft_angstrom": {"symbols": ["Mo", "Mo", "Mo", "Mo", "Mo", "Mo", "Mo", "Mo", "Mo", "Mo", "Mo", "Mo", "Mo", "Mo", "Mo", "Mo", "Mo", "Mo", "Mo", "Mo", "Mo", "Mo", "Mo", "Mo", "Mo", "Mo", "Mo", "Mo", "Mo", "Mo", "Mo", "Mo", "Mo", "Mo", "Mo", "Mo", "Mo", "Mo", "Mo", "Mo", "Mo", "Mo", "Hg", "Mo", "Mo", "Mo", "Mo", "Mo", "Mo", "Mo", "Mo", "Mo", "Mo", "Mo", "Mo", "Mo", "Mo", "Mo", "Mo", "Mo", "Mo", "Mo", "Mo", "Mo", "Mo", "Mo", "Mo", "Mo", "Mo", "Mo", "Mo", "Mo", "Mo", "Mo", "Mo", "Mo", "Mo", "Mo", "Mo", "Mo", "Mo", "Mo", "Mo", "Mo", "Mo", "Mo", "Mo", "Mo", "Mo", "Mo", "Mo", "Mo", "Mo", "Mo", "Mo", "Mo", "Mo", "Mo", "Mo", "Mo", "Mo", "Mo", "Mo", "Mo", "Mo", "Mo", "Mo", "Mo"], "cell": [[9.4533, 0.0, 0.0], [0.0, 9.964653, 0.0], [0.0, 0.0, 18.447028]], "positions": [[1.549069, 3.242332, 14.524545], [3.220484, 1.24752, 15.435828], [3.214444, 4.258471, 16.436455], [1.637007, 2.253, 17.441723], [0.070899, 0.276583, 18.438357], [3.170997, 3.297508, 0.940604], [1.672898, 1.276462, 1.98873], [1.545194, 4.248465, 2.912469], [3.509228, 2.220023, 4.261727], [1.964925, 0.281704, 13.335695], [2.387599, 3.231899, 12.1403], [0.711473, 1.237883, 11.226039], [3.873065, 4.245766, 10.220249], [2.293874, 2.237051, 9.216444], [0.713192, 0.255779, 8.247487], [3.873814, 3.234136, 7.247893], [2.271832, 1.261156, 6.244816], [2.379364, 4.238372, 5.312908], [3.128266, 8.218157, 14.530106], [4.79538, 6.22653, 15.440845], [4.78798, 9.236829, 16.443012], [3.223635, 7.227712, 17.456381], [1.633657, 5.262783, 18.420362], [4.782178, 8.247664, 0.993688], [3.232552, 6.240273, 2.002818], [3.072909, 9.192126, 2.949748], [5.127854, 7.164539, 4.111006], [3.543087, 5.268377, 13.32848], [3.961703, 8.217588, 12.140319], [2.289184, 6.21879, 11.221613], [5.448419, 9.228229, 10.214514], [3.868035, 7.220493, 9.216549], [2.293373, 5.237988, 8.240515], [5.450442, 8.212192, 7.239207], [3.865011, 6.241277, 6.244623], [3.947287, 9.200795, 5.321246], [4.700955, 3.234219, 14.536943], [6.370791, 1.250059, 15.430011], [6.364793, 4.262112, 16.428295], [4.799482, 2.242026, 17.466782], [3.189241, 0.25258, 18.395559], [6.406255, 3.316178, 0.925444], [4.849444, 1.313508, 2.043642], [4.715394, 4.227462, 2.8859], [6.760962, 2.237599, 4.184216], [5.116364, 0.283429, 13.329986], [5.538691, 3.233197, 12.138053], [3.863622, 1.235603, 11.221492], [7.021755, 4.246521, 10.217462], [5.445594, 2.23881, 9.210921], [3.869683, 0.258234, 8.23991], [7.021149, 3.239909, 7.238623], [5.429067, 1.254499, 6.223865], [5.525828, 4.258278, 5.305993], [6.27333, 8.221937, 14.527884], [7.944872, 6.227836, 15.444243], [7.947637, 9.232104, 16.442445], [6.369475, 7.223132, 17.451856], [4.793417, 5.272991, 18.42185], [7.945594, 8.214733, 0.987367], [6.37482, 6.25169, 1.989288], [6.310556, 9.148938, 2.959322], [8.278455, 7.18502, 4.114029], [6.692772, 5.271218, 13.327511], [7.114906, 8.22057, 12.142031], [5.439782, 6.222162, 11.221302], [8.59671, 9.230131, 10.214357], [7.019481, 7.222552, 9.214641], [5.446497, 5.239715, 8.240996], [8.599961, 8.211925, 7.239267], [7.0163, 6.23987, 6.232914], [7.112126, 9.228439, 5.306187], [7.84929, 3.242354, 14.523463], [0.071345, 1.243479, 15.449177], [0.061856, 4.257376, 16.448119], [7.952758, 2.248856, 17.439259], [6.416859, 0.242467, 18.373565], [0.06415, 3.240645, 0.980949], [7.931615, 1.265792, 1.995525], [7.853094, 4.249006, 2.910596], [0.396703, 2.198811, 4.105157], [8.266117, 0.291618, 13.334468], [8.689397, 3.235067, 12.136528], [7.013154, 1.238189, 11.22005], [0.719592, 4.247594, 10.219441], [8.593939, 2.240207, 9.216607], [7.017521, 0.261772, 8.23573], [0.71557, 3.238871, 7.246422], [8.589488, 1.263083, 6.238585], [8.703999, 4.245288, 5.303136], [-0.028218, 8.213188, 14.51188], [1.644753, 6.22737, 15.443958], [1.632512, 9.236078, 16.445062], [0.07294, 7.244396, 17.449118], [7.949772, 5.255448, 18.417328], [1.638858, 8.22293, 0.993973], [0.073954, 6.248571, 1.98791], [-0.022116, 9.238458, 2.909218], [1.960044, 7.173755, 4.121294], [0.391033, 5.274305, 13.329924], [0.811169, 8.214635, 12.139869], [8.589339, 6.221246, 11.219256], [2.296455, 9.228838, 10.21305], [0.713971, 7.220976, 9.218477], [8.594369, 5.241464, 8.237753], [2.292427, 8.213683, 7.239546], [0.711672, 6.24452, 6.241508], [0.79831, 9.222835, 5.308323]]}}, {"cell": "clean Σ5(210) tilt boundary", "k_mesh": [4, 5, 2], "energy_eV": -417259.3642981963, "stress_GPa": [[2.1112, -0.0, -0.0], [-0.0, 2.8849, 0.6803], [-0.0, 0.6803, 0.0646]], "total_site_moment_bohr_magnetons": 0.0, "start_made_by": "relaxation in the learned potential PET-OMat", "start_angstrom": {"symbols": ["Mo", "Mo", "Mo", "Mo", "Mo", "Mo", "Mo", "Mo", "Mo", "Mo", "Mo", "Mo", "Mo", "Mo", "Mo", "Mo", "Mo", "Mo", "Mo", "Mo", "Mo", "Mo", "Mo", "Mo", "Mo", "Mo", "Mo", "Mo", "Mo", "Mo", "Mo", "Mo", "Mo", "Mo", "Mo", "Mo", "Mo", "Mo", "Mo", "Mo", "Mo", "Mo", "Mo", "Mo", "Mo", "Mo", "Mo", "Mo", "Mo", "Mo", "Mo", "Mo", "Mo", "Mo", "Mo", "Mo", "Mo", "Mo", "Mo", "Mo", "Mo", "Mo", "Mo", "Mo", "Mo", "Mo", "Mo", "Mo", "Mo", "Mo", "Mo", "Mo", "Mo", "Mo", "Mo", "Mo", "Mo", "Mo", "Mo", "Mo", "Mo", "Mo", "Mo", "Mo"], "cell": [[9.4533, 0.0, 0.0], [0.0, 7.046074, -0.0], [0.0, -3.053299, 20.233088]], "positions": [[2.997783, 3.640136, 15.778866], [1.420515, 1.489416, 16.31053], [2.972782, -0.55738, 17.06934], [1.408091, 4.330616, 17.81642], [2.986838, 2.212335, 18.487894], [1.411616, 0.116367, 19.184777], [2.984653, -1.9943, 19.892651], [1.409103, 5.977842, 0.371061], [2.987166, 3.867176, 1.078935], [1.411288, 1.771207, 1.775817], [2.983641, -0.347074, 2.447291], [1.397232, 4.540922, 3.194372], [2.996065, 2.494126, 3.953182], [1.422233, 0.343406, 4.484846], [1.345103, -1.209489, 15.034734], [1.476311, 3.193314, 13.77445], [9.368434, 0.974636, 13.608447], [1.586668, -1.137845, 12.573951], [9.403434, 3.758377, 11.776877], [1.529087, 1.619054, 11.233586], [9.423526, -0.430827, 10.546249], [1.545776, 4.414369, 9.717463], [9.406837, 2.364488, 9.030125], [1.525684, 0.225165, 8.486834], [0.011118, 5.121387, 7.689761], [1.490684, 3.008906, 6.655264], [9.354061, 0.790228, 6.489261], [2.920653, 5.193031, 5.228978], [6.148883, 3.640136, 15.778866], [4.571615, 1.489416, 16.31053], [6.123882, -0.55738, 17.06934], [4.559191, 4.330616, 17.81642], [6.137938, 2.212335, 18.487894], [4.562716, 0.116367, 19.184777], [6.135753, -1.9943, 19.892651], [4.560203, 5.977842, 0.371061], [6.138266, 3.867176, 1.078935], [4.562388, 1.771207, 1.775817], [6.134741, -0.347074, 2.447291], [4.548332, 4.540922, 3.194372], [6.147165, 2.494126, 3.953182], [4.573333, 0.343406, 4.484846], [4.496203, -1.209489, 15.034734], [4.627411, 3.193314, 13.77445], [3.066234, 0.974636, 13.608447], [4.737768, -1.137845, 12.573951], [3.101234, 3.758377, 11.776877], [4.680187, 1.619054, 11.233586], [3.121326, -0.430827, 10.546249], [4.696876, 4.414369, 9.717463], [3.104637, 2.364488, 9.030125], [4.676784, 0.225165, 8.486834], [3.162218, 5.121387, 7.689761], [4.641784, 3.008906, 6.655264], [3.051861, 0.790228, 6.489261], [6.071753, 5.193031, 5.228978], [9.299983, 3.640136, 15.778866], [7.722715, 1.489416, 16.31053], [9.274982, -0.55738, 17.06934], [7.710291, 4.330616, 17.81642], [9.289038, 2.212335, 18.487894], [7.713816, 0.116367, 19.184777], [9.286853, -1.9943, 19.892651], [7.711303, 5.977842, 0.371061], [9.289366, 3.867176, 1.078935], [7.713488, 1.771207, 1.775817], [9.285841, -0.347074, 2.447291], [7.699432, 4.540922, 3.194372], [9.298265, 2.494126, 3.953182], [7.724433, 0.343406, 4.484846], [7.647303, -1.209489, 15.034734], [7.778511, 3.193314, 13.77445], [6.217334, 0.974636, 13.608447], [7.888868, -1.137845, 12.573951], [6.252334, 3.758377, 11.776877], [7.831287, 1.619054, 11.233586], [6.272426, -0.430827, 10.546249], [7.847976, 4.414369, 9.717463], [6.255737, 2.364488, 9.030125], [7.827884, 0.225165, 8.486834], [6.313318, 5.121387, 7.689761], [7.792884, 3.008906, 6.655264], [6.202961, 0.790228, 6.489261], [9.222853, 5.193031, 5.228978]]}, "relaxed_by_dft_angstrom": {"symbols": ["Mo", "Mo", "Mo", "Mo", "Mo", "Mo", "Mo", "Mo", "Mo", "Mo", "Mo", "Mo", "Mo", "Mo", "Mo", "Mo", "Mo", "Mo", "Mo", "Mo", "Mo", "Mo", "Mo", "Mo", "Mo", "Mo", "Mo", "Mo", "Mo", "Mo", "Mo", "Mo", "Mo", "Mo", "Mo", "Mo", "Mo", "Mo", "Mo", "Mo", "Mo", "Mo", "Mo", "Mo", "Mo", "Mo", "Mo", "Mo", "Mo", "Mo", "Mo", "Mo", "Mo", "Mo", "Mo", "Mo", "Mo", "Mo", "Mo", "Mo", "Mo", "Mo", "Mo", "Mo", "Mo", "Mo", "Mo", "Mo", "Mo", "Mo", "Mo", "Mo", "Mo", "Mo", "Mo", "Mo", "Mo", "Mo", "Mo", "Mo", "Mo", "Mo", "Mo", "Mo"], "cell": [[9.4533, 0.0, 0.0], [0.0, 7.046074, 0.0], [0.0, -3.053299, 20.233088]], "positions": [[2.954539, 3.603822, 15.80185], [1.395892, 1.450351, 16.31299], [2.915157, -0.58458, 17.067866], [1.364966, 4.325785, 17.814678], [2.950247, 2.198098, 18.488725], [1.375812, 0.106427, 19.184645], [2.944017, -1.994581, 19.902513], [1.368467, 5.978123, 0.361198], [2.951362, 3.877115, 1.079066], [1.374697, 1.785444, 1.774987], [2.940516, -0.342243, 2.449033], [1.339607, 4.568123, 3.195846], [2.971442, 2.533191, 3.950722], [1.378989, 0.37972, 4.461862], [1.226199, -1.214053, 15.004457], [1.498674, 3.257589, 13.785637], [9.393061, 1.011698, 13.588055], [1.709827, -1.13447, 12.574357], [9.481789, 3.753177, 11.771745], [1.596245, 1.622353, 11.228971], [9.508416, -0.436899, 10.548384], [1.630666, 4.420441, 9.715327], [9.473995, 2.361189, 9.034741], [1.604039, 0.230365, 8.491966], [0.134277, 5.118012, 7.689355], [1.515311, 2.971844, 6.675657], [9.376424, 0.725953, 6.478075], [2.801749, 5.197595, 5.259254], [6.105639, 3.603822, 15.80185], [4.546992, 1.450351, 16.31299], [6.066257, -0.58458, 17.067866], [4.516066, 4.325785, 17.814678], [6.101347, 2.198098, 18.488725], [4.526912, 0.106427, 19.184645], [6.095117, -1.994581, 19.902513], [4.519567, 5.978123, 0.361198], [6.102462, 3.877115, 1.079066], [4.525797, 1.785444, 1.774987], [6.091616, -0.342243, 2.449033], [4.490707, 4.568123, 3.195846], [6.122542, 2.533191, 3.950722], [4.530089, 0.37972, 4.461862], [4.377299, -1.214053, 15.004457], [4.649774, 3.257589, 13.785637], [3.090861, 1.011698, 13.588055], [4.860927, -1.13447, 12.574357], [3.179589, 3.753177, 11.771745], [4.747345, 1.622353, 11.228971], [3.206216, -0.436899, 10.548384], [4.781766, 4.420441, 9.715327], [3.171795, 2.361189, 9.034741], [4.755139, 0.230365, 8.491966], [3.285377, 5.118012, 7.689355], [4.666411, 2.971844, 6.675657], [3.074224, 0.725953, 6.478075], [5.952849, 5.197595, 5.259254], [9.256739, 3.603822, 15.80185], [7.698092, 1.450351, 16.31299], [9.217357, -0.58458, 17.067866], [7.667166, 4.325785, 17.814678], [9.252447, 2.198098, 18.488725], [7.678012, 0.106427, 19.184645], [9.246217, -1.994581, 19.902513], [7.670667, 5.978123, 0.361198], [9.253562, 3.877115, 1.079066], [7.676897, 1.785444, 1.774987], [9.242716, -0.342243, 2.449033], [7.641807, 4.568123, 3.195846], [9.273642, 2.533191, 3.950722], [7.681189, 0.37972, 4.461862], [7.528399, -1.214053, 15.004457], [7.800874, 3.257589, 13.785637], [6.241961, 1.011698, 13.588055], [8.012027, -1.13447, 12.574357], [6.330689, 3.753177, 11.771745], [7.898445, 1.622353, 11.228971], [6.357316, -0.436899, 10.548384], [7.932866, 4.420441, 9.715327], [6.322895, 2.361189, 9.034741], [7.906239, 0.230365, 8.491966], [6.436477, 5.118012, 7.689355], [7.817511, 2.971844, 6.675657], [6.225324, 0.725953, 6.478075], [9.103949, 5.197595, 5.259254]]}}, {"cell": "Σ5(210) tilt boundary with one Hg", "site": "in place of one Mo, 0.2 Å from site 3, 12 neighbours at 2.63–3.33 Å and the next at 3.81", "energy_from_the_grain_eV": -1.537, "k_mesh": [4, 5, 2], "energy_eV": -426119.0708251261, "stress_GPa": [[1.4675, 0.0296, 0.4794], [0.0296, 2.2244, 0.3718], [0.4794, 0.3718, -1.555]], "total_site_moment_bohr_magnetons": 0.0, "start_made_by": "relaxation in the learned potential PET-OMat", "start_angstrom": {"symbols": ["Mo", "Mo", "Mo", "Mo", "Mo", "Mo", "Mo", "Mo", "Mo", "Mo", "Mo", "Mo", "Mo", "Mo", "Mo", "Mo", "Mo", "Mo", "Mo", "Mo", "Mo", "Mo", "Mo", "Mo", "Mo", "Mo", "Mo", "Mo", "Mo", "Mo", "Mo", "Mo", "Mo", "Mo", "Mo", "Mo", "Mo", "Mo", "Mo", "Mo", "Mo", "Mo", "Mo", "Mo", "Mo", "Mo", "Mo", "Mo", "Mo", "Mo", "Mo", "Mo", "Mo", "Mo", "Mo", "Hg", "Mo", "Mo", "Mo", "Mo", "Mo", "Mo", "Mo", "Mo", "Mo", "Mo", "Mo", "Mo", "Mo", "Mo", "Mo", "Mo", "Mo", "Mo", "Mo", "Mo", "Mo", "Mo", "Mo", "Mo", "Mo", "Mo", "Mo", "Mo"], "cell": [[9.4533, 0.0, 0.0], [0.0, 7.046074, 0.0], [0.0, -3.053299, 20.233088]], "positions": [[2.976629, 3.614221, 15.803788], [1.419077, 1.458375, 16.307859], [2.952903, -0.572654, 17.06403], [1.398404, 4.33279, 17.809068], [2.983433, 2.207376, 18.481447], [1.40955, 0.114724, 19.164822], [2.979886, -1.982399, 19.888716], [1.405153, 5.994455, 0.347122], [2.977203, 3.88338, 1.053945], [1.410937, 1.797635, 1.763999], [2.976494, -0.323374, 2.432183], [1.390933, 4.588869, 3.164548], [3.005524, 2.549699, 3.944279], [1.409677, 0.408119, 4.459661], [1.297302, -1.219481, 15.011185], [1.486505, 3.244447, 13.793519], [9.37105, 0.994509, 13.599091], [1.624733, -1.148908, 12.579232], [9.443887, 3.737195, 11.795046], [1.545373, 1.607106, 11.242541], [9.448256, -0.449645, 10.560018], [1.565589, 4.404181, 9.729707], [9.424717, 2.339319, 9.055885], [1.553891, 0.209449, 8.494389], [0.03243, 5.095626, 7.688919], [1.490463, 2.987116, 6.70946], [9.359543, 0.718841, 6.486661], [2.837496, 5.218901, 5.224759], [6.127213, 3.614376, 15.798986], [4.570132, 1.459337, 16.314192], [6.105716, -0.573666, 17.064421], [4.549816, 4.335855, 17.807584], [6.134169, 2.210855, 18.479459], [4.561413, 0.116831, 19.175481], [6.130222, -1.988898, 19.900874], [4.555811, 5.994404, 0.341995], [6.136579, 3.88949, 1.05112], [4.565025, 1.793356, 1.760962], [6.131327, -0.339351, 2.446341], [4.507197, 4.573582, 3.112268], [6.153492, 2.545371, 3.909654], [4.549073, 0.411991, 4.44302], [4.449322, -1.217114, 15.016196], [4.629962, 3.239999, 13.801042], [3.065993, 0.993317, 13.595793], [4.763746, -1.15234, 12.585599], [3.124271, 3.738225, 11.795208], [4.694326, 1.610488, 11.25482], [3.142628, -0.448962, 10.561602], [4.714998, 4.414355, 9.760144], [3.117557, 2.339274, 9.056882], [4.704069, 0.220818, 8.512128], [3.184965, 5.097051, 7.698239], [4.631539, 2.933089, 6.766859], [3.070415, 0.719508, 6.486756], [6.059751, 5.114765, 5.312949], [9.278358, 3.614609, 15.802881], [7.721529, 1.459357, 16.313071], [9.258192, -0.572553, 17.062087], [7.700448, 4.33608, 17.806472], [9.285046, 2.207314, 18.480789], [7.710823, 0.116737, 19.174403], [9.28067, -1.982343, 19.887853], [7.707248, 5.994539, 0.340269], [9.29728, 3.88305, 1.053017], [7.709655, 1.792919, 1.759505], [9.286295, -0.323031, 2.430626], [7.727027, 4.572995, 3.105574], [9.304798, 2.548801, 3.942971], [7.724887, 0.415197, 4.442918], [7.593411, -1.216622, 15.01325], [7.793075, 3.240727, 13.800694], [6.21764, 1.005521, 13.68391], [7.942208, -1.151559, 12.583246], [6.284059, 3.741052, 11.812693], [7.850867, 1.610489, 11.254585], [6.296052, -0.433189, 10.606746], [7.870442, 4.413193, 9.759294], [6.271738, 2.335288, 9.08473], [7.856338, 0.2188, 8.51129], [6.332457, 5.156334, 7.918378], [7.806368, 2.935823, 6.765819], [6.212412, 0.779712, 6.479397], [9.25413, 5.219304, 5.214858]]}, "relaxed_by_dft_angstrom": {"symbols": ["Mo", "Mo", "Mo", "Mo", "Mo", "Mo", "Mo", "Mo", "Mo", "Mo", "Mo", "Mo", "Mo", "Mo", "Mo", "Mo", "Mo", "Mo", "Mo", "Mo", "Mo", "Mo", "Mo", "Mo", "Mo", "Mo", "Mo", "Mo", "Mo", "Mo", "Mo", "Mo", "Mo", "Mo", "Mo", "Mo", "Mo", "Mo", "Mo", "Mo", "Mo", "Mo", "Mo", "Mo", "Mo", "Mo", "Mo", "Mo", "Mo", "Mo", "Mo", "Mo", "Mo", "Mo", "Mo", "Hg", "Mo", "Mo", "Mo", "Mo", "Mo", "Mo", "Mo", "Mo", "Mo", "Mo", "Mo", "Mo", "Mo", "Mo", "Mo", "Mo", "Mo", "Mo", "Mo", "Mo", "Mo", "Mo", "Mo", "Mo", "Mo", "Mo", "Mo", "Mo"], "cell": [[9.4533, 0.0, 0.0], [0.0, 7.046074, 0.0], [0.0, -3.053299, 20.233088]], "positions": [[2.950104, 3.631978, 15.796724], [1.38912, 1.47853, 16.308529], [2.920858, -0.558357, 17.05854], [1.365691, 4.343232, 17.804047], [2.952484, 2.219129, 18.481863], [1.384033, 0.12496, 19.165585], [2.953297, -1.973599, 19.884742], [1.38048, 6.004997, 0.340495], [2.955097, 3.887965, 1.0558], [1.391034, 1.799072, 1.763444], [2.961102, -0.319679, 2.436235], [1.382603, 4.592177, 3.149583], [2.989573, 2.554629, 3.95455], [1.404787, 0.406966, 4.450615], [1.236319, -1.208014, 15.013513], [1.491111, 3.225547, 13.778699], [9.372347, 0.967944, 13.571829], [1.696484, -1.166463, 12.583078], [9.478456, 3.725988, 11.783554], [1.582523, 1.58677, 11.241168], [9.500301, -0.460646, 10.546871], [1.603402, 4.390092, 9.737489], [9.46249, 2.32644, 9.041758], [1.581356, 0.19435, 8.482631], [0.068322, 5.088393, 7.667058], [1.519809, 2.979671, 6.728054], [9.368205, 0.734529, 6.484063], [2.790284, 5.23272, 5.241387], [6.101077, 3.659522, 15.786765], [4.538457, 1.489984, 16.318316], [6.06933, -0.550064, 17.045909], [4.516351, 4.348818, 17.802309], [6.100287, 2.230313, 18.47301], [4.53423, 0.126935, 19.175203], [6.103853, -1.976066, 19.894872], [4.52865, 6.002268, 0.343838], [6.109976, 3.897127, 1.041069], [4.545532, 1.791518, 1.767688], [6.117772, -0.343825, 2.445985], [4.496661, 4.566645, 3.122186], [6.130206, 2.535599, 3.887601], [4.562466, 0.370527, 4.459054], [4.36175, -1.219925, 15.002918], [4.637028, 3.204568, 13.795167], [3.079592, 0.978227, 13.580248], [4.848236, -1.17655, 12.589046], [3.161751, 3.727258, 11.787214], [4.731353, 1.587317, 11.259103], [3.188377, -0.456743, 10.561597], [4.758788, 4.403101, 9.75592], [3.156727, 2.322069, 9.051334], [4.736015, 0.206189, 8.50169], [3.196747, 5.100298, 7.72113], [4.66718, 2.967263, 6.786119], [3.095813, 0.76096, 6.474498], [6.12039, 5.112572, 5.285841], [9.250654, 3.63851, 15.787409], [7.688524, 1.489933, 16.319805], [9.219237, -0.553618, 17.057623], [7.667602, 4.349017, 17.801403], [9.255045, 2.221871, 18.479184], [7.67907, 0.128283, 19.16897], [9.25604, -1.969782, 19.878818], [7.680794, 6.005072, 0.334189], [9.268781, 3.889297, 1.053734], [7.685721, 1.79109, 1.755144], [9.273306, -0.314898, 2.419505], [7.713867, 4.563712, 3.083592], [9.290833, 2.539077, 3.940565], [7.726297, 0.383597, 4.446253], [7.558248, -1.220048, 15.013819], [7.79492, 3.181008, 13.794342], [6.209131, 0.93692, 14.005192], [8.017456, -1.179992, 12.567348], [6.321547, 3.709726, 11.807833], [7.895205, 1.578336, 11.257495], [6.345251, -0.444123, 10.620322], [7.905575, 4.395018, 9.751465], [6.307006, 2.3331, 9.086646], [7.872754, 0.196962, 8.508322], [6.338415, 5.181033, 7.90842], [7.838017, 2.976588, 6.792124], [6.226019, 0.878239, 6.470236], [9.269636, 5.215267, 5.180489]]}}, {"cell": "Σ5(210) tilt boundary with one Hg", "site": "in place of one Mo, 0.1 Å from site 4, 12 neighbours at 2.63–3.27 Å and the next at 3.85", "energy_from_the_grain_eV": -1.476, "k_mesh": [4, 5, 2], "energy_eV": -426118.99415813957, "stress_GPa": [[1.5071, -0.0219, 0.4336], [-0.0219, 2.0864, 0.0453], [0.4336, 0.0453, -1.8929]], "total_site_moment_bohr_magnetons": 0.0, "start_made_by": "relaxation in the learned potential PET-OMat", "start_angstrom": {"symbols": ["Mo", "Mo", "Mo", "Mo", "Mo", "Mo", "Mo", "Mo", "Mo", "Mo", "Mo", "Mo", "Mo", "Mo", "Mo", "Mo", "Mo", "Mo", "Mo", "Mo", "Mo", "Mo", "Mo", "Mo", "Hg", "Mo", "Mo", "Mo", "Mo", "Mo", "Mo", "Mo", "Mo", "Mo", "Mo", "Mo", "Mo", "Mo", "Mo", "Mo", "Mo", "Mo", "Mo", "Mo", "Mo", "Mo", "Mo", "Mo", "Mo", "Mo", "Mo", "Mo", "Mo", "Mo", "Mo", "Mo", "Mo", "Mo", "Mo", "Mo", "Mo", "Mo", "Mo", "Mo", "Mo", "Mo", "Mo", "Mo", "Mo", "Mo", "Mo", "Mo", "Mo", "Mo", "Mo", "Mo", "Mo", "Mo", "Mo", "Mo", "Mo", "Mo", "Mo", "Mo"], "cell": [[9.4533, 0.0, 0.0], [0.0, 7.046074, 0.0], [0.0, -3.053299, 20.233088]], "positions": [[2.991704, 3.582862, 15.827136], [1.434241, 1.426653, 16.319529], [2.975713, -0.616479, 17.08839], [1.414431, 4.291481, 17.829843], [2.997128, 2.159661, 18.492951], [1.423187, 0.066189, 19.18845], [2.994519, -2.041764, 19.909826], [1.419137, 5.928488, 0.36179], [3.001941, 3.827382, 1.072096], [1.423021, 1.728195, 1.769025], [2.990691, -0.395285, 2.44966], [1.405099, 4.515853, 3.184899], [3.012248, 2.461979, 3.92813], [1.415052, 0.310527, 4.476578], [1.340426, -1.218712, 15.03146], [1.479373, 3.2934, 13.8153], [9.36039, 1.039607, 13.580063], [1.576623, -1.078606, 12.605614], [9.414082, 3.811398, 11.824083], [1.519312, 1.679481, 11.263336], [9.420615, -0.376189, 10.570585], [1.580238, 4.471492, 9.829637], [9.402858, 2.441719, 9.069082], [1.554804, 0.338629, 8.534278], [0.005618, 5.099868, 7.689408], [1.51365, 2.992424, 6.208849], [9.358094, 0.823884, 6.493518], [2.927076, 5.16581, 5.272537], [6.139892, 3.582862, 15.827136], [4.584474, 1.425918, 16.323576], [6.12712, -0.616479, 17.08839], [4.565925, 4.291874, 17.831286], [6.147825, 2.159661, 18.492951], [4.573268, 0.06836, 19.193955], [6.142317, -2.041764, 19.909826], [4.568418, 5.926558, 0.364784], [6.144595, 3.827382, 1.072096], [4.572477, 1.728016, 1.772817], [6.141158, -0.395285, 2.44966], [4.551417, 4.511285, 3.196577], [6.156699, 2.461979, 3.92813], [4.565798, 0.313152, 4.481673], [4.490074, -1.21909, 15.034769], [4.631444, 3.278475, 13.821638], [3.058095, 1.046153, 13.621605], [4.732268, -1.079497, 12.601313], [3.119729, 3.805849, 11.821352], [4.676208, 1.683156, 11.25251], [3.123683, -0.36491, 10.583184], [4.693965, 4.493446, 9.762265], [3.10002, 2.436826, 9.054109], [4.687432, 0.299491, 8.512824], [3.176436, 5.196463, 7.761678], [4.63374, 3.069492, 6.818332], [3.058153, 0.770115, 6.485846], [6.053071, 5.16581, 5.272537], [9.292448, 3.582667, 15.830371], [7.734706, 1.426653, 16.319529], [9.278067, -0.613776, 17.085715], [7.717418, 4.291481, 17.829843], [9.299127, 2.157764, 18.493161], [7.723349, 0.066189, 19.18845], [9.295068, -2.039843, 19.895638], [7.717699, 5.928488, 0.36179], [9.299918, 3.826486, 1.068496], [7.721933, 1.728195, 1.769025], [9.292575, -0.385579, 2.425385], [7.697734, 4.515853, 3.184899], [9.311124, 2.448293, 3.901956], [7.716543, 0.310527, 4.476578], [7.639721, -1.218712, 15.03146], [7.783514, 3.2934, 13.8153], [6.209385, 1.046153, 13.621605], [7.887913, -1.078606, 12.605614], [6.255135, 3.805849, 11.821352], [7.833103, 1.679481, 11.263336], [6.264247, -0.36491, 10.583184], [7.807692, 4.471492, 9.829637], [6.252396, 2.436826, 9.054109], [7.820059, 0.338629, 8.534278], [6.288099, 5.196463, 7.761678], [7.75383, 2.992424, 6.208849], [6.204735, 0.770115, 6.485846], [9.216724, 5.207181, 5.087834]]}, "relaxed_by_dft_angstrom": {"symbols": ["Mo", "Mo", "Mo", "Mo", "Mo", "Mo", "Mo", "Mo", "Mo", "Mo", "Mo", "Mo", "Mo", "Mo", "Mo", "Mo", "Mo", "Mo", "Mo", "Mo", "Mo", "Mo", "Mo", "Mo", "Hg", "Mo", "Mo", "Mo", "Mo", "Mo", "Mo", "Mo", "Mo", "Mo", "Mo", "Mo", "Mo", "Mo", "Mo", "Mo", "Mo", "Mo", "Mo", "Mo", "Mo", "Mo", "Mo", "Mo", "Mo", "Mo", "Mo", "Mo", "Mo", "Mo", "Mo", "Mo", "Mo", "Mo", "Mo", "Mo", "Mo", "Mo", "Mo", "Mo", "Mo", "Mo", "Mo", "Mo", "Mo", "Mo", "Mo", "Mo", "Mo", "Mo", "Mo", "Mo", "Mo", "Mo", "Mo", "Mo", "Mo", "Mo", "Mo", "Mo"], "cell": [[9.4533, 0.0, 0.0], [0.0, 7.046074, 0.0], [0.0, -3.053299, 20.233088]], "positions": [[2.972601, 3.563869, 15.829161], [1.417208, 1.412966, 16.318487], [2.930615, -0.63362, 17.087383], [1.386584, 4.277844, 17.832792], [2.974565, 2.142357, 18.492133], [1.403461, 0.050574, 19.185639], [2.974494, -2.05639, 19.903296], [1.400959, 5.912759, 0.363461], [2.982315, 3.808051, 1.07679], [1.405224, 1.706394, 1.767352], [2.984307, -0.406617, 2.448362], [1.396774, 4.493479, 3.188154], [2.987989, 2.414675, 3.925359], [1.415152, 0.27401, 4.494229], [1.243574, -1.229848, 15.02352], [1.500494, 3.287113, 13.818789], [9.375325, 1.038826, 13.557574], [1.648754, -1.062108, 12.599989], [9.445346, 3.842858, 11.838178], [1.552217, 1.702132, 11.259274], [9.463562, -0.369817, 10.557471], [1.618143, 4.486975, 9.820077], [9.437348, 2.464103, 9.09723], [1.561888, 0.340332, 8.521505], [-0.007403, 5.112674, 7.690033], [1.507245, 3.039754, 6.154824], [9.36852, 0.940123, 6.502302], [2.955384, 5.158912, 5.235389], [6.122245, 3.573444, 15.823841], [4.56272, 1.414352, 16.318516], [6.081636, -0.630752, 17.08498], [4.537441, 4.277558, 17.835867], [6.124159, 2.144952, 18.488558], [4.552824, 0.055307, 19.189935], [6.118687, -2.05848, 19.904631], [4.550528, 5.90835, 0.371067], [6.121618, 3.807301, 1.072391], [4.558265, 1.707537, 1.772072], [6.13001, -0.411318, 2.453903], [4.557695, 4.484041, 3.204961], [6.147866, 2.420283, 3.927892], [4.571267, 0.287289, 4.49672], [4.392833, -1.228952, 15.035293], [4.644246, 3.273483, 13.826802], [3.072407, 1.047286, 13.616344], [4.806397, -1.060804, 12.613705], [3.151918, 3.831662, 11.824089], [4.711273, 1.697534, 11.258388], [3.165726, -0.343528, 10.590056], [4.727414, 4.515096, 9.776096], [3.130259, 2.460135, 9.051874], [4.707981, 0.310138, 8.527055], [3.224271, 5.235146, 7.757606], [4.652091, 3.09637, 6.831737], [3.061398, 0.824505, 6.504518], [6.066949, 5.165379, 5.273084], [9.275778, 3.563924, 15.832389], [7.71364, 1.417657, 16.31707], [9.235912, -0.626252, 17.086039], [7.688821, 4.278719, 17.831447], [9.275426, 2.144169, 18.495205], [7.701005, 0.052015, 19.185964], [9.27259, -2.05425, 19.885627], [7.698067, 5.912957, 0.363775], [9.278795, 3.807172, 1.067384], [7.705036, 1.706772, 1.768574], [9.283386, -0.392685, 2.413554], [7.710279, 4.493363, 3.186791], [9.295909, 2.421511, 3.891997], [7.72792, 0.268531, 4.490887], [7.561995, -1.220357, 15.031438], [7.797198, 3.295431, 13.823242], [6.220875, 1.053842, 13.638844], [7.956232, -1.065011, 12.601354], [6.287227, 3.827554, 11.826616], [7.872859, 1.699978, 11.268711], [6.302471, -0.342097, 10.597659], [7.840716, 4.487291, 9.842018], [6.277739, 2.450602, 9.05688], [7.838605, 0.344415, 8.534486], [6.3063, 5.230875, 7.790916], [7.736731, 3.06387, 6.13566], [6.20817, 0.800868, 6.500674], [9.256782, 5.23787, 5.07185]]}}, {"cell": "Σ5(210) tilt boundary with one Hg", "site": "in place of one Mo, 0.2 Å from site 2, 16 neighbours at 2.88–3.66 Å and the next at 4.49", "energy_from_the_grain_eV": -1.358, "k_mesh": [4, 5, 2], "energy_eV": -426118.90913305053, "stress_GPa": [[1.7725, -0.0245, 0.2722], [-0.0245, 2.1368, 0.7198], [0.2722, 0.7198, -1.0947]], "total_site_moment_bohr_magnetons": 0.0, "start_made_by": "relaxation in the learned potential PET-OMat", "start_angstrom": {"symbols": ["Mo", "Mo", "Mo", "Mo", "Mo", "Mo", "Mo", "Mo", "Mo", "Mo", "Mo", "Mo", "Mo", "Mo", "Mo", "Mo", "Mo", "Mo", "Mo", "Mo", "Mo", "Mo", "Mo", "Mo", "Mo", "Mo", "Mo", "Mo", "Mo", "Mo", "Mo", "Mo", "Mo", "Mo", "Mo", "Mo", "Mo", "Mo", "Mo", "Mo", "Mo", "Mo", "Mo", "Mo", "Mo", "Mo", "Mo", "Mo", "Mo", "Mo", "Mo", "Mo", "Mo", "Hg", "Mo", "Mo", "Mo", "Mo", "Mo", "Mo", "Mo", "Mo", "Mo", "Mo", "Mo", "Mo", "Mo", "Mo", "Mo", "Mo", "Mo", "Mo", "Mo", "Mo", "Mo", "Mo", "Mo", "Mo", "Mo", "Mo", "Mo", "Mo", "Mo", "Mo"], "cell": [[9.4533, 0.0, 0.0], [0.0, 7.046074, 0.0], [0.0, -3.053299, 20.233088]], "positions": [[2.990284, 3.613098, 15.807186], [1.433006, 1.460464, 16.317475], [2.975631, -0.57333, 17.071719], [1.414025, 4.336023, 17.816669], [2.996375, 2.208695, 18.485638], [1.421264, 0.117212, 19.180561], [2.993017, -1.98328, 19.898882], [1.417117, 5.992747, 0.35221], [2.996693, 3.888817, 1.06155], [1.42021, 1.798464, 1.767126], [2.987053, -0.336445, 2.435689], [1.397795, 4.586353, 3.171185], [2.987067, 2.53337, 3.900985], [1.4116, 0.401583, 4.458832], [1.342846, -1.215477, 15.020876], [1.47773, 3.254773, 13.80014], [9.360389, 1.008891, 13.63394], [1.578581, -1.140505, 12.589768], [9.414081, 3.743229, 11.788036], [1.522362, 1.616129, 11.2517], [9.420614, -0.446198, 10.565559], [1.541713, 4.412489, 9.745139], [9.402857, 2.355852, 9.051667], [1.531576, 0.223325, 8.515915], [0.005617, 5.100833, 7.686441], [1.511783, 2.959413, 6.744972], [9.358093, 0.708535, 6.490317], [2.855884, 5.219145, 5.243892], [6.141309, 3.613098, 15.807186], [4.584473, 1.459969, 16.316227], [6.127201, -0.57333, 17.071719], [4.565924, 4.33466, 17.816152], [6.148576, 2.208695, 18.485638], [4.573267, 0.117515, 19.179495], [6.143817, -1.98328, 19.898882], [4.568417, 5.988792, 0.352952], [6.14984, 3.888817, 1.06155], [4.572476, 1.794265, 1.761822], [6.144794, -0.336445, 2.435689], [4.551416, 4.586141, 3.158818], [6.181878, 2.53337, 3.900985], [4.565797, 0.370767, 4.434882], [4.490073, -1.211164, 15.021875], [4.631443, 3.261603, 13.803089], [3.057357, 1.009355, 13.607659], [4.732267, -1.146537, 12.590212], [3.107718, 3.742743, 11.796376], [4.676207, 1.610681, 11.266274], [3.112475, -0.442135, 10.585169], [4.693964, 4.41371, 9.779046], [3.094203, 2.340671, 9.060236], [4.687431, 0.209672, 8.547458], [3.125371, 5.132935, 7.755242], [4.633739, 3.027881, 6.467332], [3.03677, 0.59497, 6.490531], [6.124261, 5.219145, 5.243892], [9.292447, 3.613983, 15.80724], [7.735939, 1.460464, 16.317475], [9.278066, -0.571717, 17.066901], [7.717823, 4.336023, 17.816669], [9.299126, 2.20785, 18.487241], [7.725269, 0.117212, 19.180561], [9.295067, -1.982815, 19.894908], [7.719716, 5.992747, 0.35221], [9.299917, 3.889292, 1.073401], [7.724742, 1.798464, 1.767126], [9.292574, -0.326432, 2.442741], [7.705036, 4.586353, 3.171185], [9.311123, 2.554529, 3.953177], [7.719994, 0.401583, 4.458832], [7.637299, -1.215477, 15.020876], [7.785155, 3.254773, 13.80014], [6.21012, 1.009355, 13.607659], [7.885953, -1.140505, 12.589768], [6.267143, 3.742743, 11.796376], [7.830051, 1.616129, 11.2517], [6.275452, -0.442135, 10.585169], [7.846214, 4.412489, 9.745139], [6.258211, 2.340671, 9.060236], [7.843285, 0.223325, 8.515915], [6.339162, 5.132935, 7.755242], [7.755694, 2.959413, 6.744972], [6.226115, 0.59497, 6.490531], [9.216723, 5.197457, 5.253886]]}, "relaxed_by_dft_angstrom": {"symbols": ["Mo", "Mo", "Mo", "Mo", "Mo", "Mo", "Mo", "Mo", "Mo", "Mo", "Mo", "Mo", "Mo", "Mo", "Mo", "Mo", "Mo", "Mo", "Mo", "Mo", "Mo", "Mo", "Mo", "Mo", "Mo", "Mo", "Mo", "Mo", "Mo", "Mo", "Mo", "Mo", "Mo", "Mo", "Mo", "Mo", "Mo", "Mo", "Mo", "Mo", "Mo", "Mo", "Mo", "Mo", "Mo", "Mo", "Mo", "Mo", "Mo", "Mo", "Mo", "Mo", "Mo", "Hg", "Mo", "Mo", "Mo", "Mo", "Mo", "Mo", "Mo", "Mo", "Mo", "Mo", "Mo", "Mo", "Mo", "Mo", "Mo", "Mo", "Mo", "Mo", "Mo", "Mo", "Mo", "Mo", "Mo", "Mo", "Mo", "Mo", "Mo", "Mo", "Mo", "Mo"], "cell": [[9.4533, 0.0, 0.0], [0.0, 7.046074, 0.0], [0.0, -3.053299, 20.233088]], "positions": [[2.947701, 3.630799, 15.798915], [1.386451, 1.475791, 16.317057], [2.907826, -0.560907, 17.066343], [1.356329, 4.346086, 17.813467], [2.943097, 2.219977, 18.483897], [1.370433, 0.125401, 19.181752], [2.941703, -1.978398, 19.896729], [1.366896, 5.997123, 0.354191], [2.948881, 3.893545, 1.061264], [1.37563, 1.802567, 1.770209], [2.948577, -0.335371, 2.441524], [1.348998, 4.59151, 3.187814], [2.953282, 2.539219, 3.91393], [1.389372, 0.381785, 4.459613], [1.220777, -1.204928, 15.019693], [1.490002, 3.237768, 13.79637], [9.393575, 0.992873, 13.63782], [1.730287, -1.15582, 12.602547], [9.490484, 3.730079, 11.785706], [1.595731, 1.599036, 11.262509], [9.51757, -0.459489, 10.570561], [1.632889, 4.406571, 9.754248], [9.479839, 2.343506, 9.04923], [1.591144, 0.214102, 8.522956], [0.121246, 5.094163, 7.700771], [1.557938, 2.964781, 6.775833], [9.400122, 0.72275, 6.489082], [2.817729, 5.18859, 5.260393], [6.099119, 3.630196, 15.797263], [4.537328, 1.472671, 16.313629], [6.059616, -0.559888, 17.064714], [4.508304, 4.345284, 17.812476], [6.09515, 2.220044, 18.480434], [4.520899, 0.127526, 19.177222], [6.091464, -1.976363, 19.89132], [4.516642, 5.997855, 0.353489], [6.10297, 3.897618, 1.056553], [4.527742, 1.800244, 1.756855], [6.101767, -0.325804, 2.43228], [4.497932, 4.585396, 3.168792], [6.156566, 2.546558, 3.892538], [4.54565, 0.395675, 4.443011], [4.37264, -1.20324, 15.017223], [4.645013, 3.237424, 13.799929], [3.093164, 1.004161, 13.643587], [4.880695, -1.160001, 12.593039], [3.181168, 3.731084, 11.799227], [4.751707, 1.592397, 11.26699], [3.213401, -0.449379, 10.58951], [4.785634, 4.392488, 9.760103], [3.161713, 2.319842, 9.063358], [4.750138, 0.210802, 8.518691], [3.219859, 5.140547, 7.779577], [4.659626, 3.016315, 6.471751], [3.040636, 0.614836, 6.481474], [6.031929, 5.250659, 5.241179], [9.248281, 3.631042, 15.800079], [7.689998, 1.473457, 16.319214], [9.210945, -0.558776, 17.066033], [7.660755, 4.346153, 17.811261], [9.246839, 2.219782, 18.485196], [7.67393, 0.126444, 19.177081], [9.245028, -1.976638, 19.893007], [7.668315, 6.000405, 0.348101], [9.251446, 3.896449, 1.069261], [7.678463, 1.808421, 1.755888], [9.252993, -0.32586, 2.441722], [7.651773, 4.594107, 3.161534], [9.293135, 2.570651, 3.949378], [7.710755, 0.422133, 4.439546], [7.525796, -1.205719, 15.017083], [7.798031, 3.23178, 13.792178], [6.238824, 0.99384, 13.617053], [8.0294, -1.160744, 12.600726], [6.338121, 3.728798, 11.791005], [7.902131, 1.590714, 11.246735], [6.373476, -0.457347, 10.57827], [7.941914, 4.394626, 9.751629], [6.344748, 2.325124, 9.052903], [7.912629, 0.186781, 8.504551], [6.442963, 5.090332, 7.739107], [7.800286, 2.956915, 6.761353], [6.285615, 0.610372, 6.476908], [9.091573, 5.203151, 5.270294]]}}], "run_times": ["r²SCAN equation of state in the DFT code (1 atoms): 13 s on 16 vCPUs (Intel Xeon).", "vibrations with the learned potential PET-OMat (128 atoms): 84 s on 16 vCPUs (AMD EPYC).", "search for sites, and vibrations, with the learned potential PET-OMat, 4 runs (84 to 128 atoms): 132 to 223 s each on 16 vCPUs (AMD EPYC, Intel Xeon).", "r²SCAN relaxation, 10 runs (84 to 128 atoms): 46 to 1,016 s each on 16 vCPUs (AMD EPYC, Intel Xeon).", "search for the boundary's structure with the learned potential PET-OMat, 3 runs (84 to 108 atoms): 34 to 50 s each on 16 vCPUs (AMD EPYC).", "r²SCAN relaxation, 4 runs (96 atoms): 144 to 1,267 s each on 60 vCPUs (AMD EPYC)."]}